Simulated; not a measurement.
{"series": "XPS shifts: single H atoms in oxygen vacancies in amorphous InGaZnO₄ of low density (5.53 g/cm³)", "what_changes": "the site", "about": "These values are gathered from the members' own records, and the series may have further members that aren't given here. A pair of members is compared in the methods that have both. The methods disagree on it if two put it in opposite orders, each by more than any stated margin, and it's otherwise too close to tell if one is within that margin. Signs are counted likewise. A percentage is null where the mean size is within the margin. Agreement between methods doesn't show that they're right.", "quantities": [{"quantity": "the change from the perfect film in the mean initial-state shift of the O within 4 Å of the defect at charge −1 (with two electrons trapped on metals), in eV", "methods_and_checks": ["Plane-wave PAW DFT in VASP 6.6.1, with the potentials In_d, Ga_d_GW, Zn, O and H, at 450 eV, in a periodic amorphous cell of about 72 metal atoms, made self-consistent at the one k-point (¼, ¼, ¼). Each run begins with a rough one in PBEsol, which in a charged cell gives a BRMIX warning, as it starts from neutral atoms. Every run is a single point at a structure that r²SCAN relaxed in our DFT code, in a cell that a learned potential had quenched. A defect's structure is a minimum from a search about one site. It needn't be the lowest there, nor its charge the stable one. The cell has one defect for about 100 O, and a uniform background cancels any charge. Its O are matched to the perfect film's by the least movement, which also names any vacant site, and a distance from the defect is from the nearest of that site and its H. r²SCAN and LAK are meta-GGAs, and HSE06 is a screened hybrid. A shift is a core electron's binding energy, as XPS sees it, less its element's mean in the perfect cell. An initial-state shift has no hole, and is that of the depth of r²SCAN's 1s level, for the metals too. A shift with the hole comes from the cost in total energy of taking an electron from one atom's O 1s, In 3d, Ga 2p or Zn 2p shell and out of the cell, while the valence electrons relax, without spin, and the atoms and the other core electrons are held. That cost less the 1s level's depth is set against its mean over eight O, or two atoms of that metal, drawn at random from the perfect cell, and the difference is added to the initial-state shift. A defect's cell is aligned with the perfect one on the levels of the half of the atoms that lie furthest from the defect. The atoms described are any hydroxyl's O, the nearest metal to any H on metal and, where electrons are trapped, the nearby metal or pair of metals whose spheres gain most s electrons in r²SCAN. Beside an H, those must also match the metals that hold the electrons in our DFT code. If that leaves no O or no metal, the most changed one is added, which is that within 4 Å whose 1s level the defect moves most, up or down. In, Ga and Zn count as bonded to O within 2.65, 2.35 and 2.5 Å, and to H within 2.45, 2.2 and 2.25, and H to O within 1.3. An initial-state shift can have the wrong sign beside a defect: in our first 450 or so defects, r²SCAN's hole added 0.4 to 1.0 eV at a hydroxyl, and took 0.3 to 1.0 eV from a metal with trapped electrons, 0.2 ± 0.1 from a hydride's metal and 0.1 ± 0.2 from an O beside a vacancy. Beside a charged defect that was alone, with no free carriers, the shifts would be roughly 0.2 eV higher for each positive charge and lower for each negative one, which can be 100% of them, and that isn't added. The few drawn atoms leave the zero of the shifts with a hole unsure by about 0.04 eV, or 8% of a shift of 0.5 eV. In five defects' cells, a cutoff of 600 eV or four k-points moved r²SCAN's shifts by at most 0.01 eV, or 2% of their mean size. Between gases, such shifts were within about 5% of those of PySCF with all electrons, though each metal had only two or three gases. No larger cell was tried, and no second code has repeated a film. Against hydroxyls' measured O 1s shifts in eight crystalline hydroxides and oxyhydroxides, r²SCAN's were 14% (0.16 eV) off on average, mostly too small, which passes our bar of 25%. LAK's and HSE06's were 12% off. In amorphous InGaZnO₄, ZnGa₂O₄ and ZnAl₂O₄, seven separations of O 1s from a metal's line, less the same in that metal's own oxide, were 92% (0.23 eV) off in r²SCAN, which misses that bar, though the sources themselves scatter by 0.1 to 0.3 eV. The shifts of metal–metal bonds in GaSe and InSe had the right sign and were 33% too small, but are too few for a test. No shift at a vacancy or a hydride was checked."], "members": [{"member": "cell 1, site 110", "note": "Its form lies over another that a wider search found at its site. Its form is of a sort that in HSE06 is almost never as stable as charge +1, except in Ga-rich films with no In.", "r²SCAN": -0.14}, {"member": "cell 1, site 111", "note": "Its form leaves a lasting rearrangement of the film. Its form is of a sort that in HSE06 is almost never as stable as charge +1, except in Ga-rich films with no In.", "r²SCAN": -0.03}, {"member": "cell 1, site 145", "note": "Its form is of a sort that in HSE06 is almost never as stable as charge +1, except in Ga-rich films with no In.", "r²SCAN": 0.07}, {"member": "cell 2, site 116", "note": "Its form leaves a lasting rearrangement of the film. Its form is of a sort that in HSE06 is almost never as stable as charge +1, except in Ga-rich films with no In.", "r²SCAN": -0.12}, {"member": "cell 2, site 166", "note": "Its form leaves a lasting rearrangement of the film. Its form lies over another that a wider search found at its site. Its form is of a sort that in HSE06 is almost never as stable as charge +1, except in Ga-rich films with no In.", "r²SCAN": -0.01}, {"member": "cell 2, site 81", "note": "Its form is shallow in r²SCAN, and may ionise in a larger cell. Its form lies over another that a wider search found at its site. Its form is of a sort that in HSE06 is almost never as stable as charge +1, except in Ga-rich films with no In.", "r²SCAN": -0.13}, {"member": "cell 2, site 81, from a later search", "note": "Its form is shallow in r²SCAN, and may ionise in a larger cell. Its form is of a sort that in HSE06 is almost never as stable as charge +1, except in Ga-rich films with no In.", "r²SCAN": -0.22}, {"member": "cell 3, site 116", "note": "Its form lies over another that a wider search found at its site. Its form is of a sort that in HSE06 is almost never as stable as charge +1, except in Ga-rich films with no In.", "r²SCAN": -0.06}, {"member": "cell 3, site 116, from a later search", "note": "Its form is shallow in r²SCAN, and may ionise in a larger cell. Its form lies over another that a wider search found at its site. Its form is of a sort that in HSE06 is almost never as stable as charge +1, except in Ga-rich films with no In.", "r²SCAN": -0.11}, {"member": "cell 3, site 84", "note": "Its form leaves a lasting rearrangement of the film. Its form is of a sort that in HSE06 is almost never as stable as charge +1, except in Ga-rich films with no In.", "r²SCAN": 0.01}, {"member": "cell 3, site 93", "note": "Its form leaves a lasting rearrangement of the film. Its form is of a sort that in HSE06 is almost never as stable as charge +1, except in Ga-rich films with no In.", "r²SCAN": -0.09}, {"member": "cell 4, site 114", "note": "Its form is shallow in r²SCAN, and may ionise in a larger cell. Its form leaves a lasting rearrangement of the film. Its form lies over another that a wider search found at its site. Its form is of a sort that in HSE06 is almost never as stable as charge +1, except in Ga-rich films with no In.", "r²SCAN": -0.2}, {"member": "cell 4, site 130", "note": "Its form is of a sort that in HSE06 is almost never as stable as charge +1, except in Ga-rich films with no In.", "r²SCAN": 0.02}, {"member": "cell 4, site 86", "note": "Its form is of a sort that in HSE06 is almost never as stable as charge +1, except in Ga-rich films with no In.", "r²SCAN": 0.2}, {"member": "cell 5, site 152", "note": "Its form is of a sort that in HSE06 is almost never as stable as charge +1, except in Ga-rich films with no In.", "r²SCAN": -0.19}, {"member": "cell 5, site 166", "note": "Its form is shallow in r²SCAN, and may ionise in a larger cell. Its form is of a sort that in HSE06 is almost never as stable as charge +1, except in Ga-rich films with no In.", "r²SCAN": 0.05}, {"member": "cell 5, site 99", "note": "Its form is of a sort that in HSE06 is almost never as stable as charge +1, except in Ga-rich films with no In.", "r²SCAN": 0.1}, {"member": "cell 6, site 106", "note": "Its form is of a sort that in HSE06 is almost never as stable as charge +1, except in Ga-rich films with no In.", "r²SCAN": -0.17}, {"member": "cell 6, site 156", "note": "Its form is shallow in r²SCAN, and may ionise in a larger cell. Its form lies over another that a wider search found at its site. Its form is of a sort that in HSE06 is almost never as stable as charge +1, except in Ga-rich films with no In.", "r²SCAN": -0.19}, {"member": "cell 6, site 156, from a later search", "note": "Its form is shallow in r²SCAN, and may ionise in a larger cell. Its form is of a sort that in HSE06 is almost never as stable as charge +1, except in Ga-rich films with no In.", "r²SCAN": -0.19}, {"member": "cell 6, site 164", "note": "Its form is shallow in r²SCAN, and may ionise in a larger cell. Its form is of a sort that in HSE06 is almost never as stable as charge +1, except in Ga-rich films with no In.", "r²SCAN": -0.01}, {"member": "cell 7, site 136", "note": "Its form leaves a lasting rearrangement of the film. Its form is of a sort that in HSE06 is almost never as stable as charge +1, except in Ga-rich films with no In.", "r²SCAN": -0.01}, {"member": "cell 7, site 147", "note": "Its form is shallow in r²SCAN, and may ionise in a larger cell. Its form leaves a lasting rearrangement of the film. Its form lies over another that a wider search found at its site. Its form is of a sort that in HSE06 is almost never as stable as charge +1, except in Ga-rich films with no In. Its form relaxes to another structure in HSE06.", "r²SCAN": 0.03}, {"member": "cell 7, site 147, from a later search", "note": "Its form is of a sort that in HSE06 is almost never as stable as charge +1, except in Ga-rich films with no In.", "r²SCAN": -0.21}, {"member": "cell 7, site 152", "note": "Its form is shallow in r²SCAN, and may ionise in a larger cell. Its form is of a sort that in HSE06 is almost never as stable as charge +1, except in Ga-rich films with no In.", "r²SCAN": -0.21}, {"member": "cell 8, site 127", "note": "Its form leaves a lasting rearrangement of the film. Its form lies over another that a wider search found at its site. Its form is of a sort that in HSE06 is almost never as stable as charge +1, except in Ga-rich films with no In.", "r²SCAN": -0.16}, {"member": "cell 8, site 85", "note": "Its form is shallow in r²SCAN, and may ionise in a larger cell. Its form lies over another that a wider search found at its site. Its form is of a sort that in HSE06 is almost never as stable as charge +1, except in Ga-rich films with no In.", "r²SCAN": 0.04}, {"member": "cell 8, site 85, from a later search", "note": "Its form lies over another that a wider search found at its site. Its form is of a sort that in HSE06 is almost never as stable as charge +1, except in Ga-rich films with no In. Its form relaxes to another structure in HSE06.", "r²SCAN": 0.09}, {"member": "cell 8, site 88", "note": "Its form leaves a lasting rearrangement of the film. Its form is of a sort that in HSE06 is almost never as stable as charge +1, except in Ga-rich films with no In.", "r²SCAN": -0.29}]}, {"quantity": "the change from the perfect film in the number of the cell's O with an initial-state shift of over +0.8 eV at charge −1 (with two electrons trapped on metals)", "methods_and_checks": ["Plane-wave PAW DFT in VASP 6.6.1, with the potentials In_d, Ga_d_GW, Zn, O and H, at 450 eV, in a periodic amorphous cell of about 72 metal atoms, made self-consistent at the one k-point (¼, ¼, ¼). Each run begins with a rough one in PBEsol, which in a charged cell gives a BRMIX warning, as it starts from neutral atoms. Every run is a single point at a structure that r²SCAN relaxed in our DFT code, in a cell that a learned potential had quenched. A defect's structure is a minimum from a search about one site. It needn't be the lowest there, nor its charge the stable one. The cell has one defect for about 100 O, and a uniform background cancels any charge. Its O are matched to the perfect film's by the least movement, which also names any vacant site, and a distance from the defect is from the nearest of that site and its H. r²SCAN and LAK are meta-GGAs, and HSE06 is a screened hybrid. A shift is a core electron's binding energy, as XPS sees it, less its element's mean in the perfect cell. An initial-state shift has no hole, and is that of the depth of r²SCAN's 1s level, for the metals too. A shift with the hole comes from the cost in total energy of taking an electron from one atom's O 1s, In 3d, Ga 2p or Zn 2p shell and out of the cell, while the valence electrons relax, without spin, and the atoms and the other core electrons are held. That cost less the 1s level's depth is set against its mean over eight O, or two atoms of that metal, drawn at random from the perfect cell, and the difference is added to the initial-state shift. A defect's cell is aligned with the perfect one on the levels of the half of the atoms that lie furthest from the defect. The atoms described are any hydroxyl's O, the nearest metal to any H on metal and, where electrons are trapped, the nearby metal or pair of metals whose spheres gain most s electrons in r²SCAN. Beside an H, those must also match the metals that hold the electrons in our DFT code. If that leaves no O or no metal, the most changed one is added, which is that within 4 Å whose 1s level the defect moves most, up or down. In, Ga and Zn count as bonded to O within 2.65, 2.35 and 2.5 Å, and to H within 2.45, 2.2 and 2.25, and H to O within 1.3. An initial-state shift can have the wrong sign beside a defect: in our first 450 or so defects, r²SCAN's hole added 0.4 to 1.0 eV at a hydroxyl, and took 0.3 to 1.0 eV from a metal with trapped electrons, 0.2 ± 0.1 from a hydride's metal and 0.1 ± 0.2 from an O beside a vacancy. Beside a charged defect that was alone, with no free carriers, the shifts would be roughly 0.2 eV higher for each positive charge and lower for each negative one, which can be 100% of them, and that isn't added. The few drawn atoms leave the zero of the shifts with a hole unsure by about 0.04 eV, or 8% of a shift of 0.5 eV. In five defects' cells, a cutoff of 600 eV or four k-points moved r²SCAN's shifts by at most 0.01 eV, or 2% of their mean size. Between gases, such shifts were within about 5% of those of PySCF with all electrons, though each metal had only two or three gases. No larger cell was tried, and no second code has repeated a film. Against hydroxyls' measured O 1s shifts in eight crystalline hydroxides and oxyhydroxides, r²SCAN's were 14% (0.16 eV) off on average, mostly too small, which passes our bar of 25%. LAK's and HSE06's were 12% off. In amorphous InGaZnO₄, ZnGa₂O₄ and ZnAl₂O₄, seven separations of O 1s from a metal's line, less the same in that metal's own oxide, were 92% (0.23 eV) off in r²SCAN, which misses that bar, though the sources themselves scatter by 0.1 to 0.3 eV. The shifts of metal–metal bonds in GaSe and InSe had the right sign and were 33% too small, but are too few for a test. No shift at a vacancy or a hydride was checked."], "members": [{"member": "cell 1, site 110", "note": "Its form lies over another that a wider search found at its site. Its form is of a sort that in HSE06 is almost never as stable as charge +1, except in Ga-rich films with no In.", "r²SCAN": -1.0}, {"member": "cell 1, site 111", "note": "Its form leaves a lasting rearrangement of the film. Its form is of a sort that in HSE06 is almost never as stable as charge +1, except in Ga-rich films with no In.", "r²SCAN": -1.0}, {"member": "cell 1, site 145", "note": "Its form is of a sort that in HSE06 is almost never as stable as charge +1, except in Ga-rich films with no In.", "r²SCAN": 0.0}, {"member": "cell 2, site 116", "note": "Its form leaves a lasting rearrangement of the film. Its form is of a sort that in HSE06 is almost never as stable as charge +1, except in Ga-rich films with no In.", "r²SCAN": -1.0}, {"member": "cell 2, site 166", "note": "Its form leaves a lasting rearrangement of the film. Its form lies over another that a wider search found at its site. Its form is of a sort that in HSE06 is almost never as stable as charge +1, except in Ga-rich films with no In.", "r²SCAN": 0.0}, {"member": "cell 2, site 81", "note": "Its form is shallow in r²SCAN, and may ionise in a larger cell. Its form lies over another that a wider search found at its site. Its form is of a sort that in HSE06 is almost never as stable as charge +1, except in Ga-rich films with no In.", "r²SCAN": -1.0}, {"member": "cell 2, site 81, from a later search", "note": "Its form is shallow in r²SCAN, and may ionise in a larger cell. Its form is of a sort that in HSE06 is almost never as stable as charge +1, except in Ga-rich films with no In.", "r²SCAN": -1.0}, {"member": "cell 3, site 116", "note": "Its form lies over another that a wider search found at its site. Its form is of a sort that in HSE06 is almost never as stable as charge +1, except in Ga-rich films with no In.", "r²SCAN": -1.0}, {"member": "cell 3, site 116, from a later search", "note": "Its form is shallow in r²SCAN, and may ionise in a larger cell. Its form lies over another that a wider search found at its site. Its form is of a sort that in HSE06 is almost never as stable as charge +1, except in Ga-rich films with no In.", "r²SCAN": -1.0}, {"member": "cell 3, site 84", "note": "Its form leaves a lasting rearrangement of the film. Its form is of a sort that in HSE06 is almost never as stable as charge +1, except in Ga-rich films with no In.", "r²SCAN": 0.0}, {"member": "cell 3, site 93", "note": "Its form leaves a lasting rearrangement of the film. Its form is of a sort that in HSE06 is almost never as stable as charge +1, except in Ga-rich films with no In.", "r²SCAN": 0.0}, {"member": "cell 4, site 114", "note": "Its form is shallow in r²SCAN, and may ionise in a larger cell. Its form leaves a lasting rearrangement of the film. Its form lies over another that a wider search found at its site. Its form is of a sort that in HSE06 is almost never as stable as charge +1, except in Ga-rich films with no In.", "r²SCAN": -1.0}, {"member": "cell 4, site 130", "note": "Its form is of a sort that in HSE06 is almost never as stable as charge +1, except in Ga-rich films with no In.", "r²SCAN": -2.0}, {"member": "cell 4, site 86", "note": "Its form is of a sort that in HSE06 is almost never as stable as charge +1, except in Ga-rich films with no In.", "r²SCAN": -1.0}, {"member": "cell 5, site 152", "note": "Its form is of a sort that in HSE06 is almost never as stable as charge +1, except in Ga-rich films with no In.", "r²SCAN": 0.0}, {"member": "cell 5, site 166", "note": "Its form is shallow in r²SCAN, and may ionise in a larger cell. Its form is of a sort that in HSE06 is almost never as stable as charge +1, except in Ga-rich films with no In.", "r²SCAN": -4.0}, {"member": "cell 5, site 99", "note": "Its form is of a sort that in HSE06 is almost never as stable as charge +1, except in Ga-rich films with no In.", "r²SCAN": 1.0}, {"member": "cell 6, site 106", "note": "Its form is of a sort that in HSE06 is almost never as stable as charge +1, except in Ga-rich films with no In.", "r²SCAN": 0.0}, {"member": "cell 6, site 156", "note": "Its form is shallow in r²SCAN, and may ionise in a larger cell. Its form lies over another that a wider search found at its site. Its form is of a sort that in HSE06 is almost never as stable as charge +1, except in Ga-rich films with no In.", "r²SCAN": 0.0}, {"member": "cell 6, site 156, from a later search", "note": "Its form is shallow in r²SCAN, and may ionise in a larger cell. Its form is of a sort that in HSE06 is almost never as stable as charge +1, except in Ga-rich films with no In.", "r²SCAN": 0.0}, {"member": "cell 6, site 164", "note": "Its form is shallow in r²SCAN, and may ionise in a larger cell. Its form is of a sort that in HSE06 is almost never as stable as charge +1, except in Ga-rich films with no In.", "r²SCAN": 1.0}, {"member": "cell 7, site 136", "note": "Its form leaves a lasting rearrangement of the film. Its form is of a sort that in HSE06 is almost never as stable as charge +1, except in Ga-rich films with no In.", "r²SCAN": 2.0}, {"member": "cell 7, site 147", "note": "Its form is shallow in r²SCAN, and may ionise in a larger cell. Its form leaves a lasting rearrangement of the film. Its form lies over another that a wider search found at its site. Its form is of a sort that in HSE06 is almost never as stable as charge +1, except in Ga-rich films with no In. Its form relaxes to another structure in HSE06.", "r²SCAN": 0.0}, {"member": "cell 7, site 147, from a later search", "note": "Its form is of a sort that in HSE06 is almost never as stable as charge +1, except in Ga-rich films with no In.", "r²SCAN": 0.0}, {"member": "cell 7, site 152", "note": "Its form is shallow in r²SCAN, and may ionise in a larger cell. Its form is of a sort that in HSE06 is almost never as stable as charge +1, except in Ga-rich films with no In.", "r²SCAN": 0.0}, {"member": "cell 8, site 127", "note": "Its form leaves a lasting rearrangement of the film. Its form lies over another that a wider search found at its site. Its form is of a sort that in HSE06 is almost never as stable as charge +1, except in Ga-rich films with no In.", "r²SCAN": -1.0}, {"member": "cell 8, site 85", "note": "Its form is shallow in r²SCAN, and may ionise in a larger cell. Its form lies over another that a wider search found at its site. Its form is of a sort that in HSE06 is almost never as stable as charge +1, except in Ga-rich films with no In.", "r²SCAN": 1.0}, {"member": "cell 8, site 85, from a later search", "note": "Its form lies over another that a wider search found at its site. Its form is of a sort that in HSE06 is almost never as stable as charge +1, except in Ga-rich films with no In. Its form relaxes to another structure in HSE06.", "r²SCAN": -1.0}, {"member": "cell 8, site 88", "note": "Its form leaves a lasting rearrangement of the film. Its form is of a sort that in HSE06 is almost never as stable as charge +1, except in Ga-rich films with no In.", "r²SCAN": 0.0}]}, {"quantity": "the change from the perfect film in the mean initial-state shift of the O within 4 Å of the defect at charge +1, in eV", "methods_and_checks": ["Plane-wave PAW DFT in VASP 6.6.1, with the potentials In_d, Ga_d_GW, Zn, O and H, at 450 eV, in a periodic amorphous cell of about 72 metal atoms, made self-consistent at the one k-point (¼, ¼, ¼). Each run begins with a rough one in PBEsol, which in a charged cell gives a BRMIX warning, as it starts from neutral atoms. Every run is a single point at a structure that r²SCAN relaxed in our DFT code, in a cell that a learned potential had quenched. A defect's structure is a minimum from a search about one site. It needn't be the lowest there, nor its charge the stable one. The cell has one defect for about 100 O, and a uniform background cancels any charge. Its O are matched to the perfect film's by the least movement, which also names any vacant site, and a distance from the defect is from the nearest of that site and its H. r²SCAN and LAK are meta-GGAs, and HSE06 is a screened hybrid. A shift is a core electron's binding energy, as XPS sees it, less its element's mean in the perfect cell. An initial-state shift has no hole, and is that of the depth of r²SCAN's 1s level, for the metals too. A shift with the hole comes from the cost in total energy of taking an electron from one atom's O 1s, In 3d, Ga 2p or Zn 2p shell and out of the cell, while the valence electrons relax, without spin, and the atoms and the other core electrons are held. That cost less the 1s level's depth is set against its mean over eight O, or two atoms of that metal, drawn at random from the perfect cell, and the difference is added to the initial-state shift. A defect's cell is aligned with the perfect one on the levels of the half of the atoms that lie furthest from the defect. The atoms described are any hydroxyl's O, the nearest metal to any H on metal and, where electrons are trapped, the nearby metal or pair of metals whose spheres gain most s electrons in r²SCAN. Beside an H, those must also match the metals that hold the electrons in our DFT code. If that leaves no O or no metal, the most changed one is added, which is that within 4 Å whose 1s level the defect moves most, up or down. In, Ga and Zn count as bonded to O within 2.65, 2.35 and 2.5 Å, and to H within 2.45, 2.2 and 2.25, and H to O within 1.3. An initial-state shift can have the wrong sign beside a defect: in our first 450 or so defects, r²SCAN's hole added 0.4 to 1.0 eV at a hydroxyl, and took 0.3 to 1.0 eV from a metal with trapped electrons, 0.2 ± 0.1 from a hydride's metal and 0.1 ± 0.2 from an O beside a vacancy. Beside a charged defect that was alone, with no free carriers, the shifts would be roughly 0.2 eV higher for each positive charge and lower for each negative one, which can be 100% of them, and that isn't added. The few drawn atoms leave the zero of the shifts with a hole unsure by about 0.04 eV, or 8% of a shift of 0.5 eV. In five defects' cells, a cutoff of 600 eV or four k-points moved r²SCAN's shifts by at most 0.01 eV, or 2% of their mean size. Between gases, such shifts were within about 5% of those of PySCF with all electrons, though each metal had only two or three gases. No larger cell was tried, and no second code has repeated a film. Against hydroxyls' measured O 1s shifts in eight crystalline hydroxides and oxyhydroxides, r²SCAN's were 14% (0.16 eV) off on average, mostly too small, which passes our bar of 25%. LAK's and HSE06's were 12% off. In amorphous InGaZnO₄, ZnGa₂O₄ and ZnAl₂O₄, seven separations of O 1s from a metal's line, less the same in that metal's own oxide, were 92% (0.23 eV) off in r²SCAN, which misses that bar, though the sources themselves scatter by 0.1 to 0.3 eV. The shifts of metal–metal bonds in GaSe and InSe had the right sign and were 33% too small, but are too few for a test. No shift at a vacancy or a hydride was checked."], "members": [{"member": "cell 1, site 110", "r²SCAN": 0.11}, {"member": "cell 1, site 111", "r²SCAN": 0.09}, {"member": "cell 1, site 145", "r²SCAN": 0.21}, {"member": "cell 2, site 116", "note": "Its form leaves a lasting rearrangement of the film.", "r²SCAN": -0.03}, {"member": "cell 2, site 166", "note": "Its form leaves a lasting rearrangement of the film.", "r²SCAN": 0.05}, {"member": "cell 2, site 81", "r²SCAN": 0.0}, {"member": "cell 3, site 116", "note": "Its form leaves a lasting rearrangement of the film.", "r²SCAN": 0.16}, {"member": "cell 3, site 84", "r²SCAN": 0.12}, {"member": "cell 3, site 93", "r²SCAN": -0.06}, {"member": "cell 4, site 114", "r²SCAN": -0.17}, {"member": "cell 4, site 130", "r²SCAN": 0.12}, {"member": "cell 4, site 86", "note": "Its form leaves a lasting rearrangement of the film.", "r²SCAN": 0.24}, {"member": "cell 5, site 152", "note": "Its form leaves a lasting rearrangement of the film. Its form lies over another that a wider search found at its site.", "r²SCAN": -0.12}, {"member": "cell 5, site 166", "r²SCAN": 0.05}, {"member": "cell 5, site 99", "r²SCAN": 0.19}, {"member": "cell 6, site 106", "r²SCAN": 0.03}, {"member": "cell 6, site 156", "note": "Its form lies over another that a wider search found at its site.", "r²SCAN": 0.14}, {"member": "cell 6, site 164", "r²SCAN": 0.23}, {"member": "cell 7, site 136", "note": "Its form leaves a lasting rearrangement of the film.", "r²SCAN": 0.07}, {"member": "cell 7, site 147", "r²SCAN": 0.09}, {"member": "cell 7, site 152", "note": "Its form relaxes to another structure in HSE06.", "r²SCAN": 0.27}, {"member": "cell 8, site 127", "r²SCAN": 0.19}, {"member": "cell 8, site 85", "r²SCAN": 0.18}, {"member": "cell 8, site 88", "r²SCAN": 0.23}]}, {"quantity": "the change from the perfect film in the number of the cell's O with an initial-state shift of over +0.8 eV at charge +1", "methods_and_checks": ["Plane-wave PAW DFT in VASP 6.6.1, with the potentials In_d, Ga_d_GW, Zn, O and H, at 450 eV, in a periodic amorphous cell of about 72 metal atoms, made self-consistent at the one k-point (¼, ¼, ¼). Each run begins with a rough one in PBEsol, which in a charged cell gives a BRMIX warning, as it starts from neutral atoms. Every run is a single point at a structure that r²SCAN relaxed in our DFT code, in a cell that a learned potential had quenched. A defect's structure is a minimum from a search about one site. It needn't be the lowest there, nor its charge the stable one. The cell has one defect for about 100 O, and a uniform background cancels any charge. Its O are matched to the perfect film's by the least movement, which also names any vacant site, and a distance from the defect is from the nearest of that site and its H. r²SCAN and LAK are meta-GGAs, and HSE06 is a screened hybrid. A shift is a core electron's binding energy, as XPS sees it, less its element's mean in the perfect cell. An initial-state shift has no hole, and is that of the depth of r²SCAN's 1s level, for the metals too. A shift with the hole comes from the cost in total energy of taking an electron from one atom's O 1s, In 3d, Ga 2p or Zn 2p shell and out of the cell, while the valence electrons relax, without spin, and the atoms and the other core electrons are held. That cost less the 1s level's depth is set against its mean over eight O, or two atoms of that metal, drawn at random from the perfect cell, and the difference is added to the initial-state shift. A defect's cell is aligned with the perfect one on the levels of the half of the atoms that lie furthest from the defect. The atoms described are any hydroxyl's O, the nearest metal to any H on metal and, where electrons are trapped, the nearby metal or pair of metals whose spheres gain most s electrons in r²SCAN. Beside an H, those must also match the metals that hold the electrons in our DFT code. If that leaves no O or no metal, the most changed one is added, which is that within 4 Å whose 1s level the defect moves most, up or down. In, Ga and Zn count as bonded to O within 2.65, 2.35 and 2.5 Å, and to H within 2.45, 2.2 and 2.25, and H to O within 1.3. An initial-state shift can have the wrong sign beside a defect: in our first 450 or so defects, r²SCAN's hole added 0.4 to 1.0 eV at a hydroxyl, and took 0.3 to 1.0 eV from a metal with trapped electrons, 0.2 ± 0.1 from a hydride's metal and 0.1 ± 0.2 from an O beside a vacancy. Beside a charged defect that was alone, with no free carriers, the shifts would be roughly 0.2 eV higher for each positive charge and lower for each negative one, which can be 100% of them, and that isn't added. The few drawn atoms leave the zero of the shifts with a hole unsure by about 0.04 eV, or 8% of a shift of 0.5 eV. In five defects' cells, a cutoff of 600 eV or four k-points moved r²SCAN's shifts by at most 0.01 eV, or 2% of their mean size. Between gases, such shifts were within about 5% of those of PySCF with all electrons, though each metal had only two or three gases. No larger cell was tried, and no second code has repeated a film. Against hydroxyls' measured O 1s shifts in eight crystalline hydroxides and oxyhydroxides, r²SCAN's were 14% (0.16 eV) off on average, mostly too small, which passes our bar of 25%. LAK's and HSE06's were 12% off. In amorphous InGaZnO₄, ZnGa₂O₄ and ZnAl₂O₄, seven separations of O 1s from a metal's line, less the same in that metal's own oxide, were 92% (0.23 eV) off in r²SCAN, which misses that bar, though the sources themselves scatter by 0.1 to 0.3 eV. The shifts of metal–metal bonds in GaSe and InSe had the right sign and were 33% too small, but are too few for a test. No shift at a vacancy or a hydride was checked."], "members": [{"member": "cell 1, site 110", "r²SCAN": -1.0}, {"member": "cell 1, site 111", "r²SCAN": 0.0}, {"member": "cell 1, site 145", "r²SCAN": -1.0}, {"member": "cell 2, site 116", "note": "Its form leaves a lasting rearrangement of the film.", "r²SCAN": 1.0}, {"member": "cell 2, site 166", "note": "Its form leaves a lasting rearrangement of the film.", "r²SCAN": 0.0}, {"member": "cell 2, site 81", "r²SCAN": -1.0}, {"member": "cell 3, site 116", "note": "Its form leaves a lasting rearrangement of the film.", "r²SCAN": -1.0}, {"member": "cell 3, site 84", "r²SCAN": 0.0}, {"member": "cell 3, site 93", "r²SCAN": -1.0}, {"member": "cell 4, site 114", "r²SCAN": -1.0}, {"member": "cell 4, site 130", "r²SCAN": -2.0}, {"member": "cell 4, site 86", "note": "Its form leaves a lasting rearrangement of the film.", "r²SCAN": 1.0}, {"member": "cell 5, site 152", "note": "Its form leaves a lasting rearrangement of the film. Its form lies over another that a wider search found at its site.", "r²SCAN": 0.0}, {"member": "cell 5, site 166", "r²SCAN": -1.0}, {"member": "cell 5, site 99", "r²SCAN": 0.0}, {"member": "cell 6, site 106", "r²SCAN": 0.0}, {"member": "cell 6, site 156", "note": "Its form lies over another that a wider search found at its site.", "r²SCAN": 1.0}, {"member": "cell 6, site 164", "r²SCAN": 2.0}, {"member": "cell 7, site 136", "note": "Its form leaves a lasting rearrangement of the film.", "r²SCAN": 5.0}, {"member": "cell 7, site 147", "r²SCAN": 0.0}, {"member": "cell 7, site 152", "note": "Its form relaxes to another structure in HSE06.", "r²SCAN": 1.0}, {"member": "cell 8, site 127", "r²SCAN": 1.0}, {"member": "cell 8, site 85", "r²SCAN": 0.0}, {"member": "cell 8, site 88", "r²SCAN": 0.0}]}, {"quantity": "the Ga 2p shift of the nearest metal to an H on metal at charge −1 (with two electrons trapped on metals), with the hole, in eV", "methods_and_checks": ["Plane-wave PAW DFT in VASP 6.6.1, with the potentials In_d, Ga_d_GW, Zn, O and H, at 450 eV, in a periodic amorphous cell of about 72 metal atoms, made self-consistent at the one k-point (¼, ¼, ¼). Each run begins with a rough one in PBEsol, which in a charged cell gives a BRMIX warning, as it starts from neutral atoms. Every run is a single point at a structure that r²SCAN relaxed in our DFT code, in a cell that a learned potential had quenched. A defect's structure is a minimum from a search about one site. It needn't be the lowest there, nor its charge the stable one. The cell has one defect for about 100 O, and a uniform background cancels any charge. Its O are matched to the perfect film's by the least movement, which also names any vacant site, and a distance from the defect is from the nearest of that site and its H. r²SCAN and LAK are meta-GGAs, and HSE06 is a screened hybrid. A shift is a core electron's binding energy, as XPS sees it, less its element's mean in the perfect cell. An initial-state shift has no hole, and is that of the depth of r²SCAN's 1s level, for the metals too. A shift with the hole comes from the cost in total energy of taking an electron from one atom's O 1s, In 3d, Ga 2p or Zn 2p shell and out of the cell, while the valence electrons relax, without spin, and the atoms and the other core electrons are held. That cost less the 1s level's depth is set against its mean over eight O, or two atoms of that metal, drawn at random from the perfect cell, and the difference is added to the initial-state shift. A defect's cell is aligned with the perfect one on the levels of the half of the atoms that lie furthest from the defect. The atoms described are any hydroxyl's O, the nearest metal to any H on metal and, where electrons are trapped, the nearby metal or pair of metals whose spheres gain most s electrons in r²SCAN. Beside an H, those must also match the metals that hold the electrons in our DFT code. If that leaves no O or no metal, the most changed one is added, which is that within 4 Å whose 1s level the defect moves most, up or down. In, Ga and Zn count as bonded to O within 2.65, 2.35 and 2.5 Å, and to H within 2.45, 2.2 and 2.25, and H to O within 1.3. An initial-state shift can have the wrong sign beside a defect: in our first 450 or so defects, r²SCAN's hole added 0.4 to 1.0 eV at a hydroxyl, and took 0.3 to 1.0 eV from a metal with trapped electrons, 0.2 ± 0.1 from a hydride's metal and 0.1 ± 0.2 from an O beside a vacancy. Beside a charged defect that was alone, with no free carriers, the shifts would be roughly 0.2 eV higher for each positive charge and lower for each negative one, which can be 100% of them, and that isn't added. The few drawn atoms leave the zero of the shifts with a hole unsure by about 0.04 eV, or 8% of a shift of 0.5 eV. In five defects' cells, a cutoff of 600 eV or four k-points moved r²SCAN's shifts by at most 0.01 eV, or 2% of their mean size. Between gases, such shifts were within about 5% of those of PySCF with all electrons, though each metal had only two or three gases. No larger cell was tried, and no second code has repeated a film. Against hydroxyls' measured O 1s shifts in eight crystalline hydroxides and oxyhydroxides, r²SCAN's were 14% (0.16 eV) off on average, mostly too small, which passes our bar of 25%. LAK's and HSE06's were 12% off. In amorphous InGaZnO₄, ZnGa₂O₄ and ZnAl₂O₄, seven separations of O 1s from a metal's line, less the same in that metal's own oxide, were 92% (0.23 eV) off in r²SCAN, which misses that bar, though the sources themselves scatter by 0.1 to 0.3 eV. The shifts of metal–metal bonds in GaSe and InSe had the right sign and were 33% too small, but are too few for a test. No shift at a vacancy or a hydride was checked."], "members": [{"member": "cell 1, site 110, Ga 46 (3 O and 1 H)", "note": "Its form lies over another that a wider search found at its site. Its form is of a sort that in HSE06 is almost never as stable as charge +1, except in Ga-rich films with no In.", "r²SCAN": 0.13, "LAK": 0.16, "HSE06": 0.13}, {"member": "cell 1, site 111, Ga 35 (3 O and 1 H)", "note": "Its form leaves a lasting rearrangement of the film. Its form is of a sort that in HSE06 is almost never as stable as charge +1, except in Ga-rich films with no In.", "r²SCAN": 0.05, "LAK": 0.08, "HSE06": 0.03}, {"member": "cell 1, site 145, Ga 28 (4 O and 1 H)", "note": "Its form is of a sort that in HSE06 is almost never as stable as charge +1, except in Ga-rich films with no In.", "r²SCAN": -0.32, "LAK": -0.28, "HSE06": -0.34}, {"member": "cell 2, site 166, Ga 43 (3 O and 1 H)", "note": "Its form leaves a lasting rearrangement of the film. Its form lies over another that a wider search found at its site. Its form is of a sort that in HSE06 is almost never as stable as charge +1, except in Ga-rich films with no In.", "r²SCAN": 0.07, "LAK": 0.05, "HSE06": 0.07}, {"member": "cell 2, site 81, Ga 35 (4 O and 1 H)", "note": "Its form is shallow in r²SCAN, and may ionise in a larger cell. Its form lies over another that a wider search found at its site. Its form is of a sort that in HSE06 is almost never as stable as charge +1, except in Ga-rich films with no In.", "r²SCAN": -0.44, "LAK": -0.47, "HSE06": -0.47}, {"member": "cell 3, site 84, Ga 38 (3 O and 1 H)", "note": "Its form leaves a lasting rearrangement of the film. Its form is of a sort that in HSE06 is almost never as stable as charge +1, except in Ga-rich films with no In.", "r²SCAN": 0.33, "LAK": 0.34, "HSE06": 0.31}, {"member": "cell 4, site 114, Ga 35 (3 O and 1 H)", "note": "Its form is shallow in r²SCAN, and may ionise in a larger cell. Its form leaves a lasting rearrangement of the film. Its form lies over another that a wider search found at its site. Its form is of a sort that in HSE06 is almost never as stable as charge +1, except in Ga-rich films with no In.", "r²SCAN": -0.33, "LAK": -0.35, "HSE06": -0.37}, {"member": "cell 4, site 130, Ga 30 (3 O and 1 H)", "note": "Its form is of a sort that in HSE06 is almost never as stable as charge +1, except in Ga-rich films with no In.", "r²SCAN": 0.26, "LAK": 0.25, "HSE06": 0.28}, {"member": "cell 4, site 86, Ga 47 (3 O and 1 H)", "note": "Its form is of a sort that in HSE06 is almost never as stable as charge +1, except in Ga-rich films with no In.", "r²SCAN": 0.83, "LAK": 0.84, "HSE06": 0.89}, {"member": "cell 5, site 99, Ga 27 (3 O and 1 H)", "note": "Its form is of a sort that in HSE06 is almost never as stable as charge +1, except in Ga-rich films with no In.", "r²SCAN": -0.3, "LAK": -0.31, "HSE06": -0.36}, {"member": "cell 6, site 106, Ga 29 (3 O and 1 H)", "note": "Its form is of a sort that in HSE06 is almost never as stable as charge +1, except in Ga-rich films with no In.", "r²SCAN": -0.2, "LAK": -0.2, "HSE06": -0.26}, {"member": "cell 6, site 164, Ga 43 (3 O and 1 H)", "note": "Its form is shallow in r²SCAN, and may ionise in a larger cell. Its form is of a sort that in HSE06 is almost never as stable as charge +1, except in Ga-rich films with no In.", "r²SCAN": 0.19, "LAK": 0.23, "HSE06": 0.17}, {"member": "cell 7, site 147, Ga 24 (3 O and 1 H)", "note": "Its form is shallow in r²SCAN, and may ionise in a larger cell. Its form leaves a lasting rearrangement of the film. Its form lies over another that a wider search found at its site. Its form is of a sort that in HSE06 is almost never as stable as charge +1, except in Ga-rich films with no In. Its form relaxes to another structure in HSE06.", "r²SCAN": -0.14, "LAK": -0.14, "HSE06": -0.16}, {"member": "cell 7, site 147, from a later search, Ga 36 (3 O and 1 H)", "note": "Its form is of a sort that in HSE06 is almost never as stable as charge +1, except in Ga-rich films with no In.", "r²SCAN": -0.14, "LAK": -0.13, "HSE06": -0.15}, {"member": "cell 8, site 88, Ga 33 (3 O and 1 H)", "note": "Its form leaves a lasting rearrangement of the film. Its form is of a sort that in HSE06 is almost never as stable as charge +1, except in Ga-rich films with no In.", "r²SCAN": -0.4, "LAK": -0.43, "HSE06": -0.44}], "agreement": {"margin": 0.05, "all methods": {"on_each_member's_sign": {"agree": 13, "disagree": 0, "too_close_to_tell": 2}, "on_each_pair's_order": {"agree": 96, "disagree": 0, "too_close_to_tell": 9}}, "LAK against r²SCAN": {"on_each_member's_sign": {"agree": 13, "disagree": 0, "too_close_to_tell": 2}, "on_each_pair's_order": {"agree": 98, "disagree": 0, "too_close_to_tell": 7}, "mean_difference": 0.00333, "mean_absolute_difference_as_percent_of_the_mean_size": 7.0, "mean_absolute_difference_in_changes_between_members_as_percent_of_their_mean_size": 7.2}, "HSE06 against r²SCAN": {"on_each_member's_sign": {"agree": 14, "disagree": 0, "too_close_to_tell": 1}, "on_each_pair's_order": {"agree": 97, "disagree": 0, "too_close_to_tell": 8}, "mean_difference": -0.0173, "mean_absolute_difference_as_percent_of_the_mean_size": 10.2, "mean_absolute_difference_in_changes_between_members_as_percent_of_their_mean_size": 8.6}}}, {"quantity": "the Ga 2p shift of the nearest metal to an H on metal at charge +1, with the hole, in eV", "methods_and_checks": ["Plane-wave PAW DFT in VASP 6.6.1, with the potentials In_d, Ga_d_GW, Zn, O and H, at 450 eV, in a periodic amorphous cell of about 72 metal atoms, made self-consistent at the one k-point (¼, ¼, ¼). Each run begins with a rough one in PBEsol, which in a charged cell gives a BRMIX warning, as it starts from neutral atoms. Every run is a single point at a structure that r²SCAN relaxed in our DFT code, in a cell that a learned potential had quenched. A defect's structure is a minimum from a search about one site. It needn't be the lowest there, nor its charge the stable one. The cell has one defect for about 100 O, and a uniform background cancels any charge. Its O are matched to the perfect film's by the least movement, which also names any vacant site, and a distance from the defect is from the nearest of that site and its H. r²SCAN and LAK are meta-GGAs, and HSE06 is a screened hybrid. A shift is a core electron's binding energy, as XPS sees it, less its element's mean in the perfect cell. An initial-state shift has no hole, and is that of the depth of r²SCAN's 1s level, for the metals too. A shift with the hole comes from the cost in total energy of taking an electron from one atom's O 1s, In 3d, Ga 2p or Zn 2p shell and out of the cell, while the valence electrons relax, without spin, and the atoms and the other core electrons are held. That cost less the 1s level's depth is set against its mean over eight O, or two atoms of that metal, drawn at random from the perfect cell, and the difference is added to the initial-state shift. A defect's cell is aligned with the perfect one on the levels of the half of the atoms that lie furthest from the defect. The atoms described are any hydroxyl's O, the nearest metal to any H on metal and, where electrons are trapped, the nearby metal or pair of metals whose spheres gain most s electrons in r²SCAN. Beside an H, those must also match the metals that hold the electrons in our DFT code. If that leaves no O or no metal, the most changed one is added, which is that within 4 Å whose 1s level the defect moves most, up or down. In, Ga and Zn count as bonded to O within 2.65, 2.35 and 2.5 Å, and to H within 2.45, 2.2 and 2.25, and H to O within 1.3. An initial-state shift can have the wrong sign beside a defect: in our first 450 or so defects, r²SCAN's hole added 0.4 to 1.0 eV at a hydroxyl, and took 0.3 to 1.0 eV from a metal with trapped electrons, 0.2 ± 0.1 from a hydride's metal and 0.1 ± 0.2 from an O beside a vacancy. Beside a charged defect that was alone, with no free carriers, the shifts would be roughly 0.2 eV higher for each positive charge and lower for each negative one, which can be 100% of them, and that isn't added. The few drawn atoms leave the zero of the shifts with a hole unsure by about 0.04 eV, or 8% of a shift of 0.5 eV. In five defects' cells, a cutoff of 600 eV or four k-points moved r²SCAN's shifts by at most 0.01 eV, or 2% of their mean size. Between gases, such shifts were within about 5% of those of PySCF with all electrons, though each metal had only two or three gases. No larger cell was tried, and no second code has repeated a film. Against hydroxyls' measured O 1s shifts in eight crystalline hydroxides and oxyhydroxides, r²SCAN's were 14% (0.16 eV) off on average, mostly too small, which passes our bar of 25%. LAK's and HSE06's were 12% off. In amorphous InGaZnO₄, ZnGa₂O₄ and ZnAl₂O₄, seven separations of O 1s from a metal's line, less the same in that metal's own oxide, were 92% (0.23 eV) off in r²SCAN, which misses that bar, though the sources themselves scatter by 0.1 to 0.3 eV. The shifts of metal–metal bonds in GaSe and InSe had the right sign and were 33% too small, but are too few for a test. No shift at a vacancy or a hydride was checked."], "members": [{"member": "cell 1, site 110, Ga 46 (3 O and 1 H)", "r²SCAN": 0.44, "LAK": 0.48, "HSE06": 0.49}, {"member": "cell 1, site 111, Ga 35 (3 O and 1 H)", "r²SCAN": 0.1, "LAK": 0.13, "HSE06": 0.1}, {"member": "cell 1, site 145, Ga 28 (4 O and 1 H)", "r²SCAN": -0.21, "LAK": -0.16, "HSE06": -0.21}, {"member": "cell 2, site 116, Ga 27 (3 O and 1 H)", "note": "Its form leaves a lasting rearrangement of the film.", "r²SCAN": -0.03, "LAK": -0.05, "HSE06": -0.04}, {"member": "cell 2, site 166, Ga 43 (3 O and 1 H)", "note": "Its form leaves a lasting rearrangement of the film.", "r²SCAN": -0.08, "LAK": -0.09, "HSE06": -0.09}, {"member": "cell 3, site 116, Ga 45 (3 O and 1 H)", "note": "Its form leaves a lasting rearrangement of the film.", "r²SCAN": -0.35, "LAK": -0.39, "HSE06": -0.35}, {"member": "cell 3, site 84, Ga 38 (3 O and 1 H)", "r²SCAN": 0.32, "LAK": 0.33, "HSE06": 0.32}, {"member": "cell 4, site 114, Ga 35 (3 O and 1 H)", "r²SCAN": -0.29, "LAK": -0.31, "HSE06": -0.31}, {"member": "cell 4, site 130, Ga 30 (3 O and 1 H)", "r²SCAN": 0.62, "LAK": 0.61, "HSE06": 0.66}, {"member": "cell 4, site 86, Ga 47 (3 O and 1 H)", "note": "Its form leaves a lasting rearrangement of the film.", "r²SCAN": 0.86, "LAK": 0.87, "HSE06": 0.92}, {"member": "cell 5, site 166, Ga 43 (4 O and 1 H)", "r²SCAN": 0.28, "LAK": 0.3, "HSE06": 0.3}, {"member": "cell 5, site 99, Ga 27 (3 O and 1 H)", "r²SCAN": 0.15, "LAK": 0.15, "HSE06": 0.15}, {"member": "cell 6, site 164, Ga 43 (4 O and 1 H)", "r²SCAN": 0.38, "LAK": 0.42, "HSE06": 0.4}, {"member": "cell 8, site 88, Ga 33 (3 O and 1 H)", "r²SCAN": 0.69, "LAK": 0.72, "HSE06": 0.74}], "agreement": {"margin": 0.05, "all methods": {"on_each_member's_sign": {"agree": 13, "disagree": 0, "too_close_to_tell": 1}, "on_each_pair's_order": {"agree": 87, "disagree": 0, "too_close_to_tell": 4}}, "LAK against r²SCAN": {"on_each_member's_sign": {"agree": 13, "disagree": 0, "too_close_to_tell": 1}, "on_each_pair's_order": {"agree": 88, "disagree": 0, "too_close_to_tell": 3}, "mean_difference": 0.00929, "mean_absolute_difference_as_percent_of_the_mean_size": 6.9, "mean_absolute_difference_in_changes_between_members_as_percent_of_their_mean_size": 7.2}, "HSE06 against r²SCAN": {"on_each_member's_sign": {"agree": 13, "disagree": 0, "too_close_to_tell": 1}, "on_each_pair's_order": {"agree": 87, "disagree": 0, "too_close_to_tell": 4}, "mean_difference": 0.0143, "mean_absolute_difference_as_percent_of_the_mean_size": 5.8, "mean_absolute_difference_in_changes_between_members_as_percent_of_their_mean_size": 6.6}}}, {"quantity": "the In 3d shift of a metal with a share of the trapped electrons at charge −1 (with two electrons trapped on metals), with the hole, in eV", "methods_and_checks": ["Plane-wave PAW DFT in VASP 6.6.1, with the potentials In_d, Ga_d_GW, Zn, O and H, at 450 eV, in a periodic amorphous cell of about 72 metal atoms, made self-consistent at the one k-point (¼, ¼, ¼). Each run begins with a rough one in PBEsol, which in a charged cell gives a BRMIX warning, as it starts from neutral atoms. Every run is a single point at a structure that r²SCAN relaxed in our DFT code, in a cell that a learned potential had quenched. A defect's structure is a minimum from a search about one site. It needn't be the lowest there, nor its charge the stable one. The cell has one defect for about 100 O, and a uniform background cancels any charge. Its O are matched to the perfect film's by the least movement, which also names any vacant site, and a distance from the defect is from the nearest of that site and its H. r²SCAN and LAK are meta-GGAs, and HSE06 is a screened hybrid. A shift is a core electron's binding energy, as XPS sees it, less its element's mean in the perfect cell. An initial-state shift has no hole, and is that of the depth of r²SCAN's 1s level, for the metals too. A shift with the hole comes from the cost in total energy of taking an electron from one atom's O 1s, In 3d, Ga 2p or Zn 2p shell and out of the cell, while the valence electrons relax, without spin, and the atoms and the other core electrons are held. That cost less the 1s level's depth is set against its mean over eight O, or two atoms of that metal, drawn at random from the perfect cell, and the difference is added to the initial-state shift. A defect's cell is aligned with the perfect one on the levels of the half of the atoms that lie furthest from the defect. The atoms described are any hydroxyl's O, the nearest metal to any H on metal and, where electrons are trapped, the nearby metal or pair of metals whose spheres gain most s electrons in r²SCAN. Beside an H, those must also match the metals that hold the electrons in our DFT code. If that leaves no O or no metal, the most changed one is added, which is that within 4 Å whose 1s level the defect moves most, up or down. In, Ga and Zn count as bonded to O within 2.65, 2.35 and 2.5 Å, and to H within 2.45, 2.2 and 2.25, and H to O within 1.3. An initial-state shift can have the wrong sign beside a defect: in our first 450 or so defects, r²SCAN's hole added 0.4 to 1.0 eV at a hydroxyl, and took 0.3 to 1.0 eV from a metal with trapped electrons, 0.2 ± 0.1 from a hydride's metal and 0.1 ± 0.2 from an O beside a vacancy. Beside a charged defect that was alone, with no free carriers, the shifts would be roughly 0.2 eV higher for each positive charge and lower for each negative one, which can be 100% of them, and that isn't added. The few drawn atoms leave the zero of the shifts with a hole unsure by about 0.04 eV, or 8% of a shift of 0.5 eV. In five defects' cells, a cutoff of 600 eV or four k-points moved r²SCAN's shifts by at most 0.01 eV, or 2% of their mean size. Between gases, such shifts were within about 5% of those of PySCF with all electrons, though each metal had only two or three gases. No larger cell was tried, and no second code has repeated a film. Against hydroxyls' measured O 1s shifts in eight crystalline hydroxides and oxyhydroxides, r²SCAN's were 14% (0.16 eV) off on average, mostly too small, which passes our bar of 25%. LAK's and HSE06's were 12% off. In amorphous InGaZnO₄, ZnGa₂O₄ and ZnAl₂O₄, seven separations of O 1s from a metal's line, less the same in that metal's own oxide, were 92% (0.23 eV) off in r²SCAN, which misses that bar, though the sources themselves scatter by 0.1 to 0.3 eV. The shifts of metal–metal bonds in GaSe and InSe had the right sign and were 33% too small, but are too few for a test. No shift at a vacancy or a hydride was checked."], "members": [{"member": "cell 1, site 110, In 10 (4 O)", "note": "Its form lies over another that a wider search found at its site. Its form is of a sort that in HSE06 is almost never as stable as charge +1, except in Ga-rich films with no In.", "r²SCAN": 0.02, "LAK": 0.05, "HSE06": -0.01}, {"member": "cell 1, site 111, In 12 (4 O and 1 H)", "note": "Its form leaves a lasting rearrangement of the film. Its form is of a sort that in HSE06 is almost never as stable as charge +1, except in Ga-rich films with no In.", "r²SCAN": -0.43, "LAK": -0.43, "HSE06": -0.51}, {"member": "cell 1, site 145, In 3 (3 O)", "note": "Its form is of a sort that in HSE06 is almost never as stable as charge +1, except in Ga-rich films with no In.", "r²SCAN": 0.0, "LAK": 0.02, "HSE06": 0.0}, {"member": "cell 1, site 145, In 8 (3 O)", "note": "Its form is of a sort that in HSE06 is almost never as stable as charge +1, except in Ga-rich films with no In.", "r²SCAN": -0.22, "LAK": -0.22, "HSE06": -0.25}, {"member": "cell 2, site 116, In 19 (3 O)", "note": "Its form leaves a lasting rearrangement of the film. Its form is of a sort that in HSE06 is almost never as stable as charge +1, except in Ga-rich films with no In.", "r²SCAN": -0.34, "LAK": -0.39, "HSE06": -0.38}, {"member": "cell 2, site 166, In 18 (4 O)", "note": "Its form leaves a lasting rearrangement of the film. Its form lies over another that a wider search found at its site. Its form is of a sort that in HSE06 is almost never as stable as charge +1, except in Ga-rich films with no In.", "r²SCAN": -0.18, "LAK": -0.2, "HSE06": -0.23}, {"member": "cell 2, site 81, In 15 (4 O)", "note": "Its form is shallow in r²SCAN, and may ionise in a larger cell. Its form lies over another that a wider search found at its site. Its form is of a sort that in HSE06 is almost never as stable as charge +1, except in Ga-rich films with no In.", "r²SCAN": -0.53, "LAK": -0.55, "HSE06": -0.58}, {"member": "cell 2, site 81, In 6 (4 O and 1 H)", "note": "Its form is shallow in r²SCAN, and may ionise in a larger cell. Its form lies over another that a wider search found at its site. Its form is of a sort that in HSE06 is almost never as stable as charge +1, except in Ga-rich films with no In.", "r²SCAN": -0.51, "LAK": -0.59, "HSE06": -0.56}, {"member": "cell 2, site 81, from a later search, In 15 (4 O and 1 H)", "note": "Its form is shallow in r²SCAN, and may ionise in a larger cell. Its form is of a sort that in HSE06 is almost never as stable as charge +1, except in Ga-rich films with no In.", "r²SCAN": -0.43, "LAK": -0.5, "HSE06": -0.47}, {"member": "cell 2, site 81, from a later search, In 6 (4 O)", "note": "Its form is shallow in r²SCAN, and may ionise in a larger cell. Its form is of a sort that in HSE06 is almost never as stable as charge +1, except in Ga-rich films with no In.", "r²SCAN": -0.58, "LAK": -0.6, "HSE06": -0.62}, {"member": "cell 3, site 116, In 1 (3 O)", "note": "Its form lies over another that a wider search found at its site. Its form is of a sort that in HSE06 is almost never as stable as charge +1, except in Ga-rich films with no In.", "r²SCAN": -0.51, "LAK": -0.55, "HSE06": -0.56}, {"member": "cell 3, site 84, In 13 (3 O)", "note": "Its form leaves a lasting rearrangement of the film. Its form is of a sort that in HSE06 is almost never as stable as charge +1, except in Ga-rich films with no In.", "r²SCAN": -0.3, "LAK": -0.32, "HSE06": -0.36}, {"member": "cell 3, site 93, In 20 (3 O)", "note": "Its form leaves a lasting rearrangement of the film. Its form is of a sort that in HSE06 is almost never as stable as charge +1, except in Ga-rich films with no In.", "r²SCAN": -0.38, "LAK": -0.4, "HSE06": -0.42}, {"member": "cell 4, site 114, In 8 (4 O)", "note": "Its form is shallow in r²SCAN, and may ionise in a larger cell. Its form leaves a lasting rearrangement of the film. Its form lies over another that a wider search found at its site. Its form is of a sort that in HSE06 is almost never as stable as charge +1, except in Ga-rich films with no In.", "r²SCAN": -1.2, "LAK": -1.24, "HSE06": -1.35}, {"member": "cell 4, site 130, In 15 (3 O)", "note": "Its form is of a sort that in HSE06 is almost never as stable as charge +1, except in Ga-rich films with no In.", "r²SCAN": -0.35, "LAK": -0.32, "HSE06": -0.4}, {"member": "cell 4, site 86, In 16 (3 O)", "note": "Its form is of a sort that in HSE06 is almost never as stable as charge +1, except in Ga-rich films with no In.", "r²SCAN": 0.07, "LAK": 0.03, "HSE06": 0.07}, {"member": "cell 4, site 86, In 20 (4 O)", "note": "Its form is of a sort that in HSE06 is almost never as stable as charge +1, except in Ga-rich films with no In.", "r²SCAN": -0.21, "LAK": -0.26, "HSE06": -0.25}, {"member": "cell 5, site 152, In 7 (4 O)", "note": "Its form is of a sort that in HSE06 is almost never as stable as charge +1, except in Ga-rich films with no In.", "r²SCAN": -0.54, "LAK": -0.51, "HSE06": -0.58}, {"member": "cell 5, site 99, In 20 (2 O)", "note": "Its form is of a sort that in HSE06 is almost never as stable as charge +1, except in Ga-rich films with no In.", "r²SCAN": -0.27, "LAK": -0.25, "HSE06": -0.28}, {"member": "cell 6, site 106, In 2 (4 O)", "note": "Its form is of a sort that in HSE06 is almost never as stable as charge +1, except in Ga-rich films with no In.", "r²SCAN": -0.12, "LAK": -0.1, "HSE06": -0.16}, {"member": "cell 6, site 106, In 9 (4 O)", "note": "Its form is of a sort that in HSE06 is almost never as stable as charge +1, except in Ga-rich films with no In.", "r²SCAN": -0.43, "LAK": -0.45, "HSE06": -0.48}, {"member": "cell 6, site 156, In 23 (4 O)", "note": "Its form is shallow in r²SCAN, and may ionise in a larger cell. Its form lies over another that a wider search found at its site. Its form is of a sort that in HSE06 is almost never as stable as charge +1, except in Ga-rich films with no In.", "r²SCAN": -0.63, "LAK": -0.61, "HSE06": -0.72}, {"member": "cell 6, site 156, from a later search, In 22 (4 O)", "note": "Its form is shallow in r²SCAN, and may ionise in a larger cell. Its form is of a sort that in HSE06 is almost never as stable as charge +1, except in Ga-rich films with no In.", "r²SCAN": -0.4, "LAK": -0.42, "HSE06": -0.46}, {"member": "cell 6, site 156, from a later search, In 5 (3 O)", "note": "Its form is shallow in r²SCAN, and may ionise in a larger cell. Its form is of a sort that in HSE06 is almost never as stable as charge +1, except in Ga-rich films with no In.", "r²SCAN": -0.55, "LAK": -0.57, "HSE06": -0.6}, {"member": "cell 6, site 164, In 7 (3 O)", "note": "Its form is shallow in r²SCAN, and may ionise in a larger cell. Its form is of a sort that in HSE06 is almost never as stable as charge +1, except in Ga-rich films with no In.", "r²SCAN": -1.03, "LAK": -1.02, "HSE06": -1.17}, {"member": "cell 7, site 136, In 16 (3 O)", "note": "Its form leaves a lasting rearrangement of the film. Its form is of a sort that in HSE06 is almost never as stable as charge +1, except in Ga-rich films with no In.", "r²SCAN": -0.53, "LAK": -0.54, "HSE06": -0.6}, {"member": "cell 7, site 147, In 10 (4 O)", "note": "Its form is shallow in r²SCAN, and may ionise in a larger cell. Its form leaves a lasting rearrangement of the film. Its form lies over another that a wider search found at its site. Its form is of a sort that in HSE06 is almost never as stable as charge +1, except in Ga-rich films with no In. Its form relaxes to another structure in HSE06.", "r²SCAN": -0.69, "LAK": -0.7, "HSE06": -0.79}, {"member": "cell 7, site 152, In 12 (2 O)", "note": "Its form is shallow in r²SCAN, and may ionise in a larger cell. Its form is of a sort that in HSE06 is almost never as stable as charge +1, except in Ga-rich films with no In.", "r²SCAN": -0.49, "LAK": -0.48, "HSE06": -0.55}, {"member": "cell 8, site 127, In 13 (3 O and 1 H)", "note": "Its form leaves a lasting rearrangement of the film. Its form lies over another that a wider search found at its site. Its form is of a sort that in HSE06 is almost never as stable as charge +1, except in Ga-rich films with no In.", "r²SCAN": -0.25, "LAK": -0.27, "HSE06": -0.28}, {"member": "cell 8, site 127, In 19 (4 O)", "note": "Its form leaves a lasting rearrangement of the film. Its form lies over another that a wider search found at its site. Its form is of a sort that in HSE06 is almost never as stable as charge +1, except in Ga-rich films with no In.", "r²SCAN": -0.31, "LAK": -0.3, "HSE06": -0.34}, {"member": "cell 8, site 85, from a later search, In 15 (5 O)", "note": "Its form lies over another that a wider search found at its site. Its form is of a sort that in HSE06 is almost never as stable as charge +1, except in Ga-rich films with no In. Its form relaxes to another structure in HSE06.", "r²SCAN": 0.04, "LAK": 0.07, "HSE06": 0.03}, {"member": "cell 8, site 85, from a later search, In 21 (3 O)", "note": "Its form lies over another that a wider search found at its site. Its form is of a sort that in HSE06 is almost never as stable as charge +1, except in Ga-rich films with no In. Its form relaxes to another structure in HSE06.", "r²SCAN": -0.06, "LAK": -0.01, "HSE06": -0.07}], "agreement": {"margin": 0.05, "all methods": {"on_each_member's_sign": {"agree": 27, "disagree": 0, "too_close_to_tell": 5}, "on_each_pair's_order": {"agree": 412, "disagree": 0, "too_close_to_tell": 84}}, "LAK against r²SCAN": {"on_each_member's_sign": {"agree": 27, "disagree": 0, "too_close_to_tell": 5}, "on_each_pair's_order": {"agree": 416, "disagree": 0, "too_close_to_tell": 80}, "mean_difference": -0.00906, "mean_absolute_difference_as_percent_of_the_mean_size": 6.7, "mean_absolute_difference_in_changes_between_members_as_percent_of_their_mean_size": 11.6}, "HSE06 against r²SCAN": {"on_each_member's_sign": {"agree": 29, "disagree": 0, "too_close_to_tell": 3}, "on_each_pair's_order": {"agree": 430, "disagree": 0, "too_close_to_tell": 66}, "mean_difference": -0.0497, "mean_absolute_difference_as_percent_of_the_mean_size": 12.6, "mean_absolute_difference_in_changes_between_members_as_percent_of_their_mean_size": 11.5}}}, {"quantity": "the O 1s shift of the most changed O within 4 Å at charge −1 (with two electrons trapped on metals), with the hole, in eV", "methods_and_checks": ["Plane-wave PAW DFT in VASP 6.6.1, with the potentials In_d, Ga_d_GW, Zn, O and H, at 450 eV, in a periodic amorphous cell of about 72 metal atoms, made self-consistent at the one k-point (¼, ¼, ¼). Each run begins with a rough one in PBEsol, which in a charged cell gives a BRMIX warning, as it starts from neutral atoms. Every run is a single point at a structure that r²SCAN relaxed in our DFT code, in a cell that a learned potential had quenched. A defect's structure is a minimum from a search about one site. It needn't be the lowest there, nor its charge the stable one. The cell has one defect for about 100 O, and a uniform background cancels any charge. Its O are matched to the perfect film's by the least movement, which also names any vacant site, and a distance from the defect is from the nearest of that site and its H. r²SCAN and LAK are meta-GGAs, and HSE06 is a screened hybrid. A shift is a core electron's binding energy, as XPS sees it, less its element's mean in the perfect cell. An initial-state shift has no hole, and is that of the depth of r²SCAN's 1s level, for the metals too. A shift with the hole comes from the cost in total energy of taking an electron from one atom's O 1s, In 3d, Ga 2p or Zn 2p shell and out of the cell, while the valence electrons relax, without spin, and the atoms and the other core electrons are held. That cost less the 1s level's depth is set against its mean over eight O, or two atoms of that metal, drawn at random from the perfect cell, and the difference is added to the initial-state shift. A defect's cell is aligned with the perfect one on the levels of the half of the atoms that lie furthest from the defect. The atoms described are any hydroxyl's O, the nearest metal to any H on metal and, where electrons are trapped, the nearby metal or pair of metals whose spheres gain most s electrons in r²SCAN. Beside an H, those must also match the metals that hold the electrons in our DFT code. If that leaves no O or no metal, the most changed one is added, which is that within 4 Å whose 1s level the defect moves most, up or down. In, Ga and Zn count as bonded to O within 2.65, 2.35 and 2.5 Å, and to H within 2.45, 2.2 and 2.25, and H to O within 1.3. An initial-state shift can have the wrong sign beside a defect: in our first 450 or so defects, r²SCAN's hole added 0.4 to 1.0 eV at a hydroxyl, and took 0.3 to 1.0 eV from a metal with trapped electrons, 0.2 ± 0.1 from a hydride's metal and 0.1 ± 0.2 from an O beside a vacancy. Beside a charged defect that was alone, with no free carriers, the shifts would be roughly 0.2 eV higher for each positive charge and lower for each negative one, which can be 100% of them, and that isn't added. The few drawn atoms leave the zero of the shifts with a hole unsure by about 0.04 eV, or 8% of a shift of 0.5 eV. In five defects' cells, a cutoff of 600 eV or four k-points moved r²SCAN's shifts by at most 0.01 eV, or 2% of their mean size. Between gases, such shifts were within about 5% of those of PySCF with all electrons, though each metal had only two or three gases. No larger cell was tried, and no second code has repeated a film. Against hydroxyls' measured O 1s shifts in eight crystalline hydroxides and oxyhydroxides, r²SCAN's were 14% (0.16 eV) off on average, mostly too small, which passes our bar of 25%. LAK's and HSE06's were 12% off. In amorphous InGaZnO₄, ZnGa₂O₄ and ZnAl₂O₄, seven separations of O 1s from a metal's line, less the same in that metal's own oxide, were 92% (0.23 eV) off in r²SCAN, which misses that bar, though the sources themselves scatter by 0.1 to 0.3 eV. The shifts of metal–metal bonds in GaSe and InSe had the right sign and were 33% too small, but are too few for a test. No shift at a vacancy or a hydride was checked."], "members": [{"member": "cell 1, site 110, O 107 (InGaZn)", "note": "Its form lies over another that a wider search found at its site. Its form is of a sort that in HSE06 is almost never as stable as charge +1, except in Ga-rich films with no In.", "r²SCAN": -0.51, "LAK": -0.54, "HSE06": -0.54}, {"member": "cell 1, site 111, O 105 (In2Ga)", "note": "Its form leaves a lasting rearrangement of the film. Its form is of a sort that in HSE06 is almost never as stable as charge +1, except in Ga-rich films with no In.", "r²SCAN": -0.1, "LAK": -0.05, "HSE06": -0.09}, {"member": "cell 1, site 145, O 163 (InGaZn)", "note": "Its form is of a sort that in HSE06 is almost never as stable as charge +1, except in Ga-rich films with no In.", "r²SCAN": -0.13, "LAK": -0.13, "HSE06": -0.16}, {"member": "cell 2, site 116, O 80 (InGaZn)", "note": "Its form leaves a lasting rearrangement of the film. Its form is of a sort that in HSE06 is almost never as stable as charge +1, except in Ga-rich films with no In.", "r²SCAN": -1.05, "LAK": -1.05, "HSE06": -1.07}, {"member": "cell 2, site 166, O 109 (InGaZn)", "note": "Its form leaves a lasting rearrangement of the film. Its form lies over another that a wider search found at its site. Its form is of a sort that in HSE06 is almost never as stable as charge +1, except in Ga-rich films with no In.", "r²SCAN": -1.27, "LAK": -1.28, "HSE06": -1.3}, {"member": "cell 2, site 81, O 129 (InGaZn2)", "note": "Its form is shallow in r²SCAN, and may ionise in a larger cell. Its form lies over another that a wider search found at its site. Its form is of a sort that in HSE06 is almost never as stable as charge +1, except in Ga-rich films with no In.", "r²SCAN": -0.56, "LAK": -0.62, "HSE06": -0.58}, {"member": "cell 2, site 81, from a later search, O 123 (In2Zn)", "note": "Its form is shallow in r²SCAN, and may ionise in a larger cell. Its form is of a sort that in HSE06 is almost never as stable as charge +1, except in Ga-rich films with no In.", "r²SCAN": -1.0, "LAK": -1.01, "HSE06": -1.06}, {"member": "cell 3, site 116, O 78 (InZn2)", "note": "Its form lies over another that a wider search found at its site. Its form is of a sort that in HSE06 is almost never as stable as charge +1, except in Ga-rich films with no In.", "r²SCAN": -1.02, "LAK": -1.05, "HSE06": -1.07}, {"member": "cell 3, site 116, from a later search, O 114 (GaZn2)", "note": "Its form is shallow in r²SCAN, and may ionise in a larger cell. Its form lies over another that a wider search found at its site. Its form is of a sort that in HSE06 is almost never as stable as charge +1, except in Ga-rich films with no In.", "r²SCAN": -0.29, "LAK": -0.32, "HSE06": -0.35}, {"member": "cell 3, site 84, O 143 (Ga2Zn2)", "note": "Its form leaves a lasting rearrangement of the film. Its form is of a sort that in HSE06 is almost never as stable as charge +1, except in Ga-rich films with no In.", "r²SCAN": 0.59, "LAK": 0.56, "HSE06": 0.59}, {"member": "cell 3, site 93, O 113 (InGaZn2)", "note": "Its form leaves a lasting rearrangement of the film. Its form is of a sort that in HSE06 is almost never as stable as charge +1, except in Ga-rich films with no In.", "r²SCAN": -0.3, "LAK": -0.34, "HSE06": -0.32}, {"member": "cell 4, site 114, O 98 (Zn4)", "note": "Its form is shallow in r²SCAN, and may ionise in a larger cell. Its form leaves a lasting rearrangement of the film. Its form lies over another that a wider search found at its site. Its form is of a sort that in HSE06 is almost never as stable as charge +1, except in Ga-rich films with no In.", "r²SCAN": -0.46, "LAK": -0.54, "HSE06": -0.55}, {"member": "cell 4, site 130, O 150 (Ga2Zn)", "note": "Its form is of a sort that in HSE06 is almost never as stable as charge +1, except in Ga-rich films with no In.", "r²SCAN": -0.3, "LAK": -0.32, "HSE06": -0.36}, {"member": "cell 4, site 86, O 153 (In3Zn)", "note": "Its form is of a sort that in HSE06 is almost never as stable as charge +1, except in Ga-rich films with no In.", "r²SCAN": 0.34, "LAK": 0.32, "HSE06": 0.37}, {"member": "cell 5, site 152, O 126 (In2Ga)", "note": "Its form is of a sort that in HSE06 is almost never as stable as charge +1, except in Ga-rich films with no In.", "r²SCAN": -0.36, "LAK": -0.32, "HSE06": -0.36}, {"member": "cell 5, site 166, O 120 (Ga3)", "note": "Its form is shallow in r²SCAN, and may ionise in a larger cell. Its form is of a sort that in HSE06 is almost never as stable as charge +1, except in Ga-rich films with no In.", "r²SCAN": 0.61, "LAK": 0.63, "HSE06": 0.65}, {"member": "cell 5, site 99, O 145 (InGa2)", "note": "Its form is of a sort that in HSE06 is almost never as stable as charge +1, except in Ga-rich films with no In.", "r²SCAN": 0.23, "LAK": 0.24, "HSE06": 0.25}, {"member": "cell 6, site 106, O 143 (In2Ga)", "note": "Its form is of a sort that in HSE06 is almost never as stable as charge +1, except in Ga-rich films with no In.", "r²SCAN": -0.69, "LAK": -0.68, "HSE06": -0.71}, {"member": "cell 6, site 156, O 113 (In2Zn2)", "note": "Its form is shallow in r²SCAN, and may ionise in a larger cell. Its form lies over another that a wider search found at its site. Its form is of a sort that in HSE06 is almost never as stable as charge +1, except in Ga-rich films with no In.", "r²SCAN": -0.59, "LAK": -0.62, "HSE06": -0.63}, {"member": "cell 6, site 156, from a later search, O 94 (GaZn2)", "note": "Its form is shallow in r²SCAN, and may ionise in a larger cell. Its form is of a sort that in HSE06 is almost never as stable as charge +1, except in Ga-rich films with no In.", "r²SCAN": -0.65, "LAK": -0.63, "HSE06": -0.71}, {"member": "cell 6, site 164, O 113 (InZn3)", "note": "Its form is shallow in r²SCAN, and may ionise in a larger cell. Its form is of a sort that in HSE06 is almost never as stable as charge +1, except in Ga-rich films with no In.", "r²SCAN": -0.61, "LAK": -0.67, "HSE06": -0.69}, {"member": "cell 7, site 136, O 156 (Ga2Zn)", "note": "Its form leaves a lasting rearrangement of the film. Its form is of a sort that in HSE06 is almost never as stable as charge +1, except in Ga-rich films with no In.", "r²SCAN": 0.91, "LAK": 0.92, "HSE06": 0.94}, {"member": "cell 7, site 147, O 118 (InGaZn2)", "note": "Its form is shallow in r²SCAN, and may ionise in a larger cell. Its form leaves a lasting rearrangement of the film. Its form lies over another that a wider search found at its site. Its form is of a sort that in HSE06 is almost never as stable as charge +1, except in Ga-rich films with no In. Its form relaxes to another structure in HSE06.", "r²SCAN": 0.43, "LAK": 0.44, "HSE06": 0.42}, {"member": "cell 7, site 147, from a later search, O 124 (In3)", "note": "Its form is of a sort that in HSE06 is almost never as stable as charge +1, except in Ga-rich films with no In.", "r²SCAN": -0.49, "LAK": -0.49, "HSE06": -0.49}, {"member": "cell 7, site 152, O 92 (InGaZn)", "note": "Its form is shallow in r²SCAN, and may ionise in a larger cell. Its form is of a sort that in HSE06 is almost never as stable as charge +1, except in Ga-rich films with no In.", "r²SCAN": -0.47, "LAK": -0.49, "HSE06": -0.5}, {"member": "cell 8, site 127, O 157 (InGa2)", "note": "Its form leaves a lasting rearrangement of the film. Its form lies over another that a wider search found at its site. Its form is of a sort that in HSE06 is almost never as stable as charge +1, except in Ga-rich films with no In.", "r²SCAN": 0.12, "LAK": 0.14, "HSE06": 0.12}, {"member": "cell 8, site 85, O 130 (In2Zn2)", "note": "Its form is shallow in r²SCAN, and may ionise in a larger cell. Its form lies over another that a wider search found at its site. Its form is of a sort that in HSE06 is almost never as stable as charge +1, except in Ga-rich films with no In.", "r²SCAN": -0.95, "LAK": -1.02, "HSE06": -1.02}, {"member": "cell 8, site 85, from a later search, O 152 (In2Zn2)", "note": "Its form lies over another that a wider search found at its site. Its form is of a sort that in HSE06 is almost never as stable as charge +1, except in Ga-rich films with no In. Its form relaxes to another structure in HSE06.", "r²SCAN": -0.05, "LAK": -0.06, "HSE06": -0.08}, {"member": "cell 8, site 88, O 104 (InGaZn)", "note": "Its form leaves a lasting rearrangement of the film. Its form is of a sort that in HSE06 is almost never as stable as charge +1, except in Ga-rich films with no In.", "r²SCAN": 0.04, "LAK": 0.07, "HSE06": 0.04}], "agreement": {"margin": 0.05, "all methods": {"on_each_member's_sign": {"agree": 26, "disagree": 0, "too_close_to_tell": 3}, "on_each_pair's_order": {"agree": 374, "disagree": 0, "too_close_to_tell": 32}}, "LAK against r²SCAN": {"on_each_member's_sign": {"agree": 26, "disagree": 0, "too_close_to_tell": 3}, "on_each_pair's_order": {"agree": 376, "disagree": 0, "too_close_to_tell": 30}, "mean_difference": -0.0114, "mean_absolute_difference_as_percent_of_the_mean_size": 5.1, "mean_absolute_difference_in_changes_between_members_as_percent_of_their_mean_size": 5.9}, "HSE06 against r²SCAN": {"on_each_member's_sign": {"agree": 27, "disagree": 0, "too_close_to_tell": 2}, "on_each_pair's_order": {"agree": 376, "disagree": 0, "too_close_to_tell": 30}, "mean_difference": -0.0234, "mean_absolute_difference_as_percent_of_the_mean_size": 6.2, "mean_absolute_difference_in_changes_between_members_as_percent_of_their_mean_size": 6.2}}}, {"quantity": "the O 1s shift of the most changed O within 4 Å at charge +1, with the hole, in eV", "methods_and_checks": ["Plane-wave PAW DFT in VASP 6.6.1, with the potentials In_d, Ga_d_GW, Zn, O and H, at 450 eV, in a periodic amorphous cell of about 72 metal atoms, made self-consistent at the one k-point (¼, ¼, ¼). Each run begins with a rough one in PBEsol, which in a charged cell gives a BRMIX warning, as it starts from neutral atoms. Every run is a single point at a structure that r²SCAN relaxed in our DFT code, in a cell that a learned potential had quenched. A defect's structure is a minimum from a search about one site. It needn't be the lowest there, nor its charge the stable one. The cell has one defect for about 100 O, and a uniform background cancels any charge. Its O are matched to the perfect film's by the least movement, which also names any vacant site, and a distance from the defect is from the nearest of that site and its H. r²SCAN and LAK are meta-GGAs, and HSE06 is a screened hybrid. A shift is a core electron's binding energy, as XPS sees it, less its element's mean in the perfect cell. An initial-state shift has no hole, and is that of the depth of r²SCAN's 1s level, for the metals too. A shift with the hole comes from the cost in total energy of taking an electron from one atom's O 1s, In 3d, Ga 2p or Zn 2p shell and out of the cell, while the valence electrons relax, without spin, and the atoms and the other core electrons are held. That cost less the 1s level's depth is set against its mean over eight O, or two atoms of that metal, drawn at random from the perfect cell, and the difference is added to the initial-state shift. A defect's cell is aligned with the perfect one on the levels of the half of the atoms that lie furthest from the defect. The atoms described are any hydroxyl's O, the nearest metal to any H on metal and, where electrons are trapped, the nearby metal or pair of metals whose spheres gain most s electrons in r²SCAN. Beside an H, those must also match the metals that hold the electrons in our DFT code. If that leaves no O or no metal, the most changed one is added, which is that within 4 Å whose 1s level the defect moves most, up or down. In, Ga and Zn count as bonded to O within 2.65, 2.35 and 2.5 Å, and to H within 2.45, 2.2 and 2.25, and H to O within 1.3. An initial-state shift can have the wrong sign beside a defect: in our first 450 or so defects, r²SCAN's hole added 0.4 to 1.0 eV at a hydroxyl, and took 0.3 to 1.0 eV from a metal with trapped electrons, 0.2 ± 0.1 from a hydride's metal and 0.1 ± 0.2 from an O beside a vacancy. Beside a charged defect that was alone, with no free carriers, the shifts would be roughly 0.2 eV higher for each positive charge and lower for each negative one, which can be 100% of them, and that isn't added. The few drawn atoms leave the zero of the shifts with a hole unsure by about 0.04 eV, or 8% of a shift of 0.5 eV. In five defects' cells, a cutoff of 600 eV or four k-points moved r²SCAN's shifts by at most 0.01 eV, or 2% of their mean size. Between gases, such shifts were within about 5% of those of PySCF with all electrons, though each metal had only two or three gases. No larger cell was tried, and no second code has repeated a film. Against hydroxyls' measured O 1s shifts in eight crystalline hydroxides and oxyhydroxides, r²SCAN's were 14% (0.16 eV) off on average, mostly too small, which passes our bar of 25%. LAK's and HSE06's were 12% off. In amorphous InGaZnO₄, ZnGa₂O₄ and ZnAl₂O₄, seven separations of O 1s from a metal's line, less the same in that metal's own oxide, were 92% (0.23 eV) off in r²SCAN, which misses that bar, though the sources themselves scatter by 0.1 to 0.3 eV. The shifts of metal–metal bonds in GaSe and InSe had the right sign and were 33% too small, but are too few for a test. No shift at a vacancy or a hydride was checked."], "members": [{"member": "cell 1, site 110, O 112 (InGaZn)", "r²SCAN": -0.01, "LAK": -0.03, "HSE06": 0.0}, {"member": "cell 1, site 111, O 122 (InGaZn)", "r²SCAN": 0.27, "LAK": 0.29, "HSE06": 0.26}, {"member": "cell 1, site 145, O 80 (In2Zn)", "r²SCAN": 0.27, "LAK": 0.29, "HSE06": 0.32}, {"member": "cell 2, site 116, O 88 (InGaZn)", "note": "Its form leaves a lasting rearrangement of the film.", "r²SCAN": -0.64, "LAK": -0.66, "HSE06": -0.67}, {"member": "cell 2, site 166, O 143 (In3Zn)", "note": "Its form leaves a lasting rearrangement of the film.", "r²SCAN": -0.06, "LAK": -0.06, "HSE06": -0.05}, {"member": "cell 2, site 81, O 109 (In2Ga)", "r²SCAN": 0.1, "LAK": 0.11, "HSE06": 0.11}, {"member": "cell 3, site 116, O 104 (InGaZn2)", "note": "Its form leaves a lasting rearrangement of the film.", "r²SCAN": 0.65, "LAK": 0.64, "HSE06": 0.67}, {"member": "cell 3, site 84, O 139 (In3Ga)", "r²SCAN": 0.39, "LAK": 0.42, "HSE06": 0.42}, {"member": "cell 3, site 93, O 141 (In3Zn)", "r²SCAN": -0.26, "LAK": -0.27, "HSE06": -0.28}, {"member": "cell 4, site 114, O 156 (Ga2)", "r²SCAN": -0.51, "LAK": -0.5, "HSE06": -0.54}, {"member": "cell 4, site 130, O 117 (In2Zn2)", "r²SCAN": 0.23, "LAK": 0.22, "HSE06": 0.23}, {"member": "cell 4, site 86, O 153 (In3Zn)", "note": "Its form leaves a lasting rearrangement of the film.", "r²SCAN": 0.47, "LAK": 0.48, "HSE06": 0.51}, {"member": "cell 5, site 152, O 119 (In2GaZn)", "note": "Its form leaves a lasting rearrangement of the film. Its form lies over another that a wider search found at its site.", "r²SCAN": -0.24, "LAK": -0.23, "HSE06": -0.23}, {"member": "cell 5, site 166, O 112 (GaZn2)", "r²SCAN": -0.81, "LAK": -0.82, "HSE06": -0.88}, {"member": "cell 5, site 99, O 147 (InGa2)", "r²SCAN": 0.24, "LAK": 0.25, "HSE06": 0.27}, {"member": "cell 6, site 106, O 152 (In3Zn)", "r²SCAN": -0.36, "LAK": -0.36, "HSE06": -0.36}, {"member": "cell 6, site 156, O 89 (InGaZn)", "note": "Its form lies over another that a wider search found at its site.", "r²SCAN": -0.21, "LAK": -0.18, "HSE06": -0.19}, {"member": "cell 6, site 164, O 166 (InGa2Zn)", "r²SCAN": 0.08, "LAK": 0.09, "HSE06": 0.1}, {"member": "cell 7, site 136, O 156 (Ga2Zn)", "note": "Its form leaves a lasting rearrangement of the film.", "r²SCAN": 1.11, "LAK": 1.12, "HSE06": 1.15}, {"member": "cell 7, site 147, O 114 (InGa2)", "r²SCAN": 0.39, "LAK": 0.42, "HSE06": 0.39}, {"member": "cell 7, site 152, O 91 (In2GaZn)", "note": "Its form relaxes to another structure in HSE06.", "r²SCAN": 0.36, "LAK": 0.38, "HSE06": 0.37}, {"member": "cell 8, site 127, O 91 (InGaZn)", "r²SCAN": 0.43, "LAK": 0.44, "HSE06": 0.46}, {"member": "cell 8, site 85, O 130 (InGaZn2)", "r²SCAN": 0.64, "LAK": 0.63, "HSE06": 0.65}, {"member": "cell 8, site 88, O 104 (InGa2Zn)", "r²SCAN": 1.38, "LAK": 1.42, "HSE06": 1.46}], "agreement": {"margin": 0.05, "all methods": {"on_each_member's_sign": {"agree": 22, "disagree": 0, "too_close_to_tell": 2}, "on_each_pair's_order": {"agree": 257, "disagree": 0, "too_close_to_tell": 19}}, "LAK against r²SCAN": {"on_each_member's_sign": {"agree": 23, "disagree": 0, "too_close_to_tell": 1}, "on_each_pair's_order": {"agree": 258, "disagree": 0, "too_close_to_tell": 18}, "mean_difference": 0.0075, "mean_absolute_difference_as_percent_of_the_mean_size": 3.6, "mean_absolute_difference_in_changes_between_members_as_percent_of_their_mean_size": 3.2}, "HSE06 against r²SCAN": {"on_each_member's_sign": {"agree": 22, "disagree": 0, "too_close_to_tell": 2}, "on_each_pair's_order": {"agree": 257, "disagree": 0, "too_close_to_tell": 19}, "mean_difference": 0.0108, "mean_absolute_difference_as_percent_of_the_mean_size": 5.7, "mean_absolute_difference_in_changes_between_members_as_percent_of_their_mean_size": 5.7}}}, {"quantity": "the Zn 2p shift of a metal with a share of the trapped electrons at charge −1 (with two electrons trapped on metals), with the hole, in eV", "methods_and_checks": ["Plane-wave PAW DFT in VASP 6.6.1, with the potentials In_d, Ga_d_GW, Zn, O and H, at 450 eV, in a periodic amorphous cell of about 72 metal atoms, made self-consistent at the one k-point (¼, ¼, ¼). Each run begins with a rough one in PBEsol, which in a charged cell gives a BRMIX warning, as it starts from neutral atoms. Every run is a single point at a structure that r²SCAN relaxed in our DFT code, in a cell that a learned potential had quenched. A defect's structure is a minimum from a search about one site. It needn't be the lowest there, nor its charge the stable one. The cell has one defect for about 100 O, and a uniform background cancels any charge. Its O are matched to the perfect film's by the least movement, which also names any vacant site, and a distance from the defect is from the nearest of that site and its H. r²SCAN and LAK are meta-GGAs, and HSE06 is a screened hybrid. A shift is a core electron's binding energy, as XPS sees it, less its element's mean in the perfect cell. An initial-state shift has no hole, and is that of the depth of r²SCAN's 1s level, for the metals too. A shift with the hole comes from the cost in total energy of taking an electron from one atom's O 1s, In 3d, Ga 2p or Zn 2p shell and out of the cell, while the valence electrons relax, without spin, and the atoms and the other core electrons are held. That cost less the 1s level's depth is set against its mean over eight O, or two atoms of that metal, drawn at random from the perfect cell, and the difference is added to the initial-state shift. A defect's cell is aligned with the perfect one on the levels of the half of the atoms that lie furthest from the defect. The atoms described are any hydroxyl's O, the nearest metal to any H on metal and, where electrons are trapped, the nearby metal or pair of metals whose spheres gain most s electrons in r²SCAN. Beside an H, those must also match the metals that hold the electrons in our DFT code. If that leaves no O or no metal, the most changed one is added, which is that within 4 Å whose 1s level the defect moves most, up or down. In, Ga and Zn count as bonded to O within 2.65, 2.35 and 2.5 Å, and to H within 2.45, 2.2 and 2.25, and H to O within 1.3. An initial-state shift can have the wrong sign beside a defect: in our first 450 or so defects, r²SCAN's hole added 0.4 to 1.0 eV at a hydroxyl, and took 0.3 to 1.0 eV from a metal with trapped electrons, 0.2 ± 0.1 from a hydride's metal and 0.1 ± 0.2 from an O beside a vacancy. Beside a charged defect that was alone, with no free carriers, the shifts would be roughly 0.2 eV higher for each positive charge and lower for each negative one, which can be 100% of them, and that isn't added. The few drawn atoms leave the zero of the shifts with a hole unsure by about 0.04 eV, or 8% of a shift of 0.5 eV. In five defects' cells, a cutoff of 600 eV or four k-points moved r²SCAN's shifts by at most 0.01 eV, or 2% of their mean size. Between gases, such shifts were within about 5% of those of PySCF with all electrons, though each metal had only two or three gases. No larger cell was tried, and no second code has repeated a film. Against hydroxyls' measured O 1s shifts in eight crystalline hydroxides and oxyhydroxides, r²SCAN's were 14% (0.16 eV) off on average, mostly too small, which passes our bar of 25%. LAK's and HSE06's were 12% off. In amorphous InGaZnO₄, ZnGa₂O₄ and ZnAl₂O₄, seven separations of O 1s from a metal's line, less the same in that metal's own oxide, were 92% (0.23 eV) off in r²SCAN, which misses that bar, though the sources themselves scatter by 0.1 to 0.3 eV. The shifts of metal–metal bonds in GaSe and InSe had the right sign and were 33% too small, but are too few for a test. No shift at a vacancy or a hydride was checked."], "members": [{"member": "cell 1, site 110, Zn 70 (2 O)", "note": "Its form lies over another that a wider search found at its site. Its form is of a sort that in HSE06 is almost never as stable as charge +1, except in Ga-rich films with no In.", "r²SCAN": 0.43, "LAK": 0.39, "HSE06": 0.44}, {"member": "cell 1, site 111, Zn 66 (3 O)", "note": "Its form leaves a lasting rearrangement of the film. Its form is of a sort that in HSE06 is almost never as stable as charge +1, except in Ga-rich films with no In.", "r²SCAN": 0.01, "LAK": -0.04, "HSE06": -0.01}, {"member": "cell 3, site 116, Zn 60 (1 O and 1 H)", "note": "Its form lies over another that a wider search found at its site. Its form is of a sort that in HSE06 is almost never as stable as charge +1, except in Ga-rich films with no In.", "r²SCAN": 0.58, "LAK": 0.48, "HSE06": 0.58}, {"member": "cell 3, site 116, from a later search, Zn 54 (2 O and 1 H)", "note": "Its form is shallow in r²SCAN, and may ionise in a larger cell. Its form lies over another that a wider search found at its site. Its form is of a sort that in HSE06 is almost never as stable as charge +1, except in Ga-rich films with no In.", "r²SCAN": -0.25, "LAK": -0.33, "HSE06": -0.34}, {"member": "cell 3, site 84, Zn 58 (3 O)", "note": "Its form leaves a lasting rearrangement of the film. Its form is of a sort that in HSE06 is almost never as stable as charge +1, except in Ga-rich films with no In.", "r²SCAN": -0.14, "LAK": -0.22, "HSE06": -0.21}, {"member": "cell 3, site 93, Zn 62 (1 O and 1 H)", "note": "Its form leaves a lasting rearrangement of the film. Its form is of a sort that in HSE06 is almost never as stable as charge +1, except in Ga-rich films with no In.", "r²SCAN": 0.66, "LAK": 0.6, "HSE06": 0.64}, {"member": "cell 4, site 114, Zn 66 (3 O)", "note": "Its form is shallow in r²SCAN, and may ionise in a larger cell. Its form leaves a lasting rearrangement of the film. Its form lies over another that a wider search found at its site. Its form is of a sort that in HSE06 is almost never as stable as charge +1, except in Ga-rich films with no In.", "r²SCAN": -0.45, "LAK": -0.51, "HSE06": -0.6}, {"member": "cell 5, site 166, Zn 52 (3 O)", "note": "Its form is shallow in r²SCAN, and may ionise in a larger cell. Its form is of a sort that in HSE06 is almost never as stable as charge +1, except in Ga-rich films with no In.", "r²SCAN": -0.65, "LAK": -0.72, "HSE06": -0.76}, {"member": "cell 6, site 156, Zn 61 (3 O)", "note": "Its form is shallow in r²SCAN, and may ionise in a larger cell. Its form lies over another that a wider search found at its site. Its form is of a sort that in HSE06 is almost never as stable as charge +1, except in Ga-rich films with no In.", "r²SCAN": 0.09, "LAK": 0.07, "HSE06": 0.03}, {"member": "cell 7, site 147, Zn 68 (2 O and 1 H)", "note": "Its form is shallow in r²SCAN, and may ionise in a larger cell. Its form leaves a lasting rearrangement of the film. Its form lies over another that a wider search found at its site. Its form is of a sort that in HSE06 is almost never as stable as charge +1, except in Ga-rich films with no In. Its form relaxes to another structure in HSE06.", "r²SCAN": 0.16, "LAK": 0.11, "HSE06": 0.11}, {"member": "cell 7, site 147, from a later search, Zn 68 (3 O)", "note": "Its form is of a sort that in HSE06 is almost never as stable as charge +1, except in Ga-rich films with no In.", "r²SCAN": 0.07, "LAK": 0.05, "HSE06": -0.02}, {"member": "cell 8, site 85, Zn 57 (3 O)", "note": "Its form is shallow in r²SCAN, and may ionise in a larger cell. Its form lies over another that a wider search found at its site. Its form is of a sort that in HSE06 is almost never as stable as charge +1, except in Ga-rich films with no In.", "r²SCAN": -0.02, "LAK": -0.05, "HSE06": -0.08}], "agreement": {"margin": 0.05, "all methods": {"on_each_member's_sign": {"agree": 8, "disagree": 0, "too_close_to_tell": 4}, "on_each_pair's_order": {"agree": 61, "disagree": 0, "too_close_to_tell": 5}}, "LAK against r²SCAN": {"on_each_member's_sign": {"agree": 9, "disagree": 0, "too_close_to_tell": 3}, "on_each_pair's_order": {"agree": 63, "disagree": 0, "too_close_to_tell": 3}, "mean_difference": -0.055, "mean_absolute_difference_as_percent_of_the_mean_size": 18.8, "mean_absolute_difference_in_changes_between_members_as_percent_of_their_mean_size": 6.5}, "HSE06 against r²SCAN": {"on_each_member's_sign": {"agree": 8, "disagree": 0, "too_close_to_tell": 4}, "on_each_pair's_order": {"agree": 62, "disagree": 0, "too_close_to_tell": 4}, "mean_difference": -0.0592, "mean_absolute_difference_as_percent_of_the_mean_size": 20.8, "mean_absolute_difference_in_changes_between_members_as_percent_of_their_mean_size": 12.0}}}, {"quantity": "the Zn 2p shift of the nearest metal to an H on metal at charge −1 (with two electrons trapped on metals), with the hole, in eV", "methods_and_checks": ["Plane-wave PAW DFT in VASP 6.6.1, with the potentials In_d, Ga_d_GW, Zn, O and H, at 450 eV, in a periodic amorphous cell of about 72 metal atoms, made self-consistent at the one k-point (¼, ¼, ¼). Each run begins with a rough one in PBEsol, which in a charged cell gives a BRMIX warning, as it starts from neutral atoms. Every run is a single point at a structure that r²SCAN relaxed in our DFT code, in a cell that a learned potential had quenched. A defect's structure is a minimum from a search about one site. It needn't be the lowest there, nor its charge the stable one. The cell has one defect for about 100 O, and a uniform background cancels any charge. Its O are matched to the perfect film's by the least movement, which also names any vacant site, and a distance from the defect is from the nearest of that site and its H. r²SCAN and LAK are meta-GGAs, and HSE06 is a screened hybrid. A shift is a core electron's binding energy, as XPS sees it, less its element's mean in the perfect cell. An initial-state shift has no hole, and is that of the depth of r²SCAN's 1s level, for the metals too. A shift with the hole comes from the cost in total energy of taking an electron from one atom's O 1s, In 3d, Ga 2p or Zn 2p shell and out of the cell, while the valence electrons relax, without spin, and the atoms and the other core electrons are held. That cost less the 1s level's depth is set against its mean over eight O, or two atoms of that metal, drawn at random from the perfect cell, and the difference is added to the initial-state shift. A defect's cell is aligned with the perfect one on the levels of the half of the atoms that lie furthest from the defect. The atoms described are any hydroxyl's O, the nearest metal to any H on metal and, where electrons are trapped, the nearby metal or pair of metals whose spheres gain most s electrons in r²SCAN. Beside an H, those must also match the metals that hold the electrons in our DFT code. If that leaves no O or no metal, the most changed one is added, which is that within 4 Å whose 1s level the defect moves most, up or down. In, Ga and Zn count as bonded to O within 2.65, 2.35 and 2.5 Å, and to H within 2.45, 2.2 and 2.25, and H to O within 1.3. An initial-state shift can have the wrong sign beside a defect: in our first 450 or so defects, r²SCAN's hole added 0.4 to 1.0 eV at a hydroxyl, and took 0.3 to 1.0 eV from a metal with trapped electrons, 0.2 ± 0.1 from a hydride's metal and 0.1 ± 0.2 from an O beside a vacancy. Beside a charged defect that was alone, with no free carriers, the shifts would be roughly 0.2 eV higher for each positive charge and lower for each negative one, which can be 100% of them, and that isn't added. The few drawn atoms leave the zero of the shifts with a hole unsure by about 0.04 eV, or 8% of a shift of 0.5 eV. In five defects' cells, a cutoff of 600 eV or four k-points moved r²SCAN's shifts by at most 0.01 eV, or 2% of their mean size. Between gases, such shifts were within about 5% of those of PySCF with all electrons, though each metal had only two or three gases. No larger cell was tried, and no second code has repeated a film. Against hydroxyls' measured O 1s shifts in eight crystalline hydroxides and oxyhydroxides, r²SCAN's were 14% (0.16 eV) off on average, mostly too small, which passes our bar of 25%. LAK's and HSE06's were 12% off. In amorphous InGaZnO₄, ZnGa₂O₄ and ZnAl₂O₄, seven separations of O 1s from a metal's line, less the same in that metal's own oxide, were 92% (0.23 eV) off in r²SCAN, which misses that bar, though the sources themselves scatter by 0.1 to 0.3 eV. The shifts of metal–metal bonds in GaSe and InSe had the right sign and were 33% too small, but are too few for a test. No shift at a vacancy or a hydride was checked."], "members": [{"member": "cell 2, site 116, Zn 64 (2 O and 1 H)", "note": "Its form leaves a lasting rearrangement of the film. Its form is of a sort that in HSE06 is almost never as stable as charge +1, except in Ga-rich films with no In.", "r²SCAN": 0.24, "LAK": 0.15, "HSE06": 0.2}, {"member": "cell 2, site 81, from a later search, Zn 62 (3 O and 1 H)", "note": "Its form is shallow in r²SCAN, and may ionise in a larger cell. Its form is of a sort that in HSE06 is almost never as stable as charge +1, except in Ga-rich films with no In.", "r²SCAN": -0.28, "LAK": -0.33, "HSE06": -0.31}, {"member": "cell 3, site 116, from a later search, Zn 60 (2 O and 1 H)", "note": "Its form is shallow in r²SCAN, and may ionise in a larger cell. Its form lies over another that a wider search found at its site. Its form is of a sort that in HSE06 is almost never as stable as charge +1, except in Ga-rich films with no In.", "r²SCAN": 0.22, "LAK": 0.16, "HSE06": 0.16}, {"member": "cell 3, site 93, Zn 50 (3 O and 1 H)", "note": "Its form leaves a lasting rearrangement of the film. Its form is of a sort that in HSE06 is almost never as stable as charge +1, except in Ga-rich films with no In.", "r²SCAN": 0.16, "LAK": 0.12, "HSE06": 0.14}, {"member": "cell 5, site 166, Zn 57 (3 O and 1 H)", "note": "Its form is shallow in r²SCAN, and may ionise in a larger cell. Its form is of a sort that in HSE06 is almost never as stable as charge +1, except in Ga-rich films with no In.", "r²SCAN": 0.45, "LAK": 0.44, "HSE06": 0.45}, {"member": "cell 6, site 156, from a later search, Zn 61 (3 O and 1 H)", "note": "Its form is shallow in r²SCAN, and may ionise in a larger cell. Its form is of a sort that in HSE06 is almost never as stable as charge +1, except in Ga-rich films with no In.", "r²SCAN": 0.27, "LAK": 0.27, "HSE06": 0.24}, {"member": "cell 7, site 136, Zn 57 (3 O and 1 H)", "note": "Its form leaves a lasting rearrangement of the film. Its form is of a sort that in HSE06 is almost never as stable as charge +1, except in Ga-rich films with no In.", "r²SCAN": 0.38, "LAK": 0.4, "HSE06": 0.37}, {"member": "cell 7, site 152, Zn 50 (3 O and 1 H)", "note": "Its form is shallow in r²SCAN, and may ionise in a larger cell. Its form is of a sort that in HSE06 is almost never as stable as charge +1, except in Ga-rich films with no In.", "r²SCAN": -0.1, "LAK": -0.12, "HSE06": -0.13}], "agreement": {"margin": 0.05, "all methods": {"on_each_member's_sign": {"agree": 8, "disagree": 0}, "on_each_pair's_order": {"agree": 22, "disagree": 0, "too_close_to_tell": 6}}, "LAK against r²SCAN": {"on_each_member's_sign": {"agree": 8, "disagree": 0}, "on_each_pair's_order": {"agree": 22, "disagree": 0, "too_close_to_tell": 6}, "mean_difference": -0.0312, "mean_absolute_difference_as_percent_of_the_mean_size": 13.8, "mean_absolute_difference_in_changes_between_members_as_percent_of_their_mean_size": 15.4}, "HSE06 against r²SCAN": {"on_each_member's_sign": {"agree": 8, "disagree": 0}, "on_each_pair's_order": {"agree": 24, "disagree": 0, "too_close_to_tell": 4}, "mean_difference": -0.0275, "mean_absolute_difference_as_percent_of_the_mean_size": 10.5, "mean_absolute_difference_in_changes_between_members_as_percent_of_their_mean_size": 7.6}}}, {"quantity": "the In 3d shift of the nearest metal to an H on metal at charge +1, with the hole, in eV", "methods_and_checks": ["Plane-wave PAW DFT in VASP 6.6.1, with the potentials In_d, Ga_d_GW, Zn, O and H, at 450 eV, in a periodic amorphous cell of about 72 metal atoms, made self-consistent at the one k-point (¼, ¼, ¼). Each run begins with a rough one in PBEsol, which in a charged cell gives a BRMIX warning, as it starts from neutral atoms. Every run is a single point at a structure that r²SCAN relaxed in our DFT code, in a cell that a learned potential had quenched. A defect's structure is a minimum from a search about one site. It needn't be the lowest there, nor its charge the stable one. The cell has one defect for about 100 O, and a uniform background cancels any charge. Its O are matched to the perfect film's by the least movement, which also names any vacant site, and a distance from the defect is from the nearest of that site and its H. r²SCAN and LAK are meta-GGAs, and HSE06 is a screened hybrid. A shift is a core electron's binding energy, as XPS sees it, less its element's mean in the perfect cell. An initial-state shift has no hole, and is that of the depth of r²SCAN's 1s level, for the metals too. A shift with the hole comes from the cost in total energy of taking an electron from one atom's O 1s, In 3d, Ga 2p or Zn 2p shell and out of the cell, while the valence electrons relax, without spin, and the atoms and the other core electrons are held. That cost less the 1s level's depth is set against its mean over eight O, or two atoms of that metal, drawn at random from the perfect cell, and the difference is added to the initial-state shift. A defect's cell is aligned with the perfect one on the levels of the half of the atoms that lie furthest from the defect. The atoms described are any hydroxyl's O, the nearest metal to any H on metal and, where electrons are trapped, the nearby metal or pair of metals whose spheres gain most s electrons in r²SCAN. Beside an H, those must also match the metals that hold the electrons in our DFT code. If that leaves no O or no metal, the most changed one is added, which is that within 4 Å whose 1s level the defect moves most, up or down. In, Ga and Zn count as bonded to O within 2.65, 2.35 and 2.5 Å, and to H within 2.45, 2.2 and 2.25, and H to O within 1.3. An initial-state shift can have the wrong sign beside a defect: in our first 450 or so defects, r²SCAN's hole added 0.4 to 1.0 eV at a hydroxyl, and took 0.3 to 1.0 eV from a metal with trapped electrons, 0.2 ± 0.1 from a hydride's metal and 0.1 ± 0.2 from an O beside a vacancy. Beside a charged defect that was alone, with no free carriers, the shifts would be roughly 0.2 eV higher for each positive charge and lower for each negative one, which can be 100% of them, and that isn't added. The few drawn atoms leave the zero of the shifts with a hole unsure by about 0.04 eV, or 8% of a shift of 0.5 eV. In five defects' cells, a cutoff of 600 eV or four k-points moved r²SCAN's shifts by at most 0.01 eV, or 2% of their mean size. Between gases, such shifts were within about 5% of those of PySCF with all electrons, though each metal had only two or three gases. No larger cell was tried, and no second code has repeated a film. Against hydroxyls' measured O 1s shifts in eight crystalline hydroxides and oxyhydroxides, r²SCAN's were 14% (0.16 eV) off on average, mostly too small, which passes our bar of 25%. LAK's and HSE06's were 12% off. In amorphous InGaZnO₄, ZnGa₂O₄ and ZnAl₂O₄, seven separations of O 1s from a metal's line, less the same in that metal's own oxide, were 92% (0.23 eV) off in r²SCAN, which misses that bar, though the sources themselves scatter by 0.1 to 0.3 eV. The shifts of metal–metal bonds in GaSe and InSe had the right sign and were 33% too small, but are too few for a test. No shift at a vacancy or a hydride was checked."], "members": [{"member": "cell 2, site 81, In 6 (4 O and 1 H)", "r²SCAN": 0.15, "LAK": 0.12, "HSE06": 0.16}, {"member": "cell 5, site 152, In 7 (4 O and 1 H)", "note": "Its form leaves a lasting rearrangement of the film. Its form lies over another that a wider search found at its site.", "r²SCAN": -0.11, "LAK": -0.12, "HSE06": -0.11}, {"member": "cell 6, site 106, In 2 (4 O and 1 H)", "r²SCAN": 0.57, "LAK": 0.56, "HSE06": 0.6}, {"member": "cell 7, site 152, In 12 (4 O and 1 H)", "note": "Its form relaxes to another structure in HSE06.", "r²SCAN": 0.22, "LAK": 0.21, "HSE06": 0.19}, {"member": "cell 8, site 127, In 19 (4 O and 1 H)", "r²SCAN": 0.46, "LAK": 0.47, "HSE06": 0.5}, {"member": "cell 8, site 85, In 21 (5 O and 1 H)", "r²SCAN": 0.18, "LAK": 0.2, "HSE06": 0.19}], "agreement": {"margin": 0.05, "all methods": {"on_each_member's_sign": {"agree": 6, "disagree": 0}, "on_each_pair's_order": {"agree": 12, "disagree": 0, "too_close_to_tell": 3}}, "LAK against r²SCAN": {"on_each_member's_sign": {"agree": 6, "disagree": 0}, "on_each_pair's_order": {"agree": 13, "disagree": 0, "too_close_to_tell": 2}, "mean_difference": -0.005, "mean_absolute_difference_as_percent_of_the_mean_size": 5.3, "mean_absolute_difference_in_changes_between_members_as_percent_of_their_mean_size": 7.1}, "HSE06 against r²SCAN": {"on_each_member's_sign": {"agree": 6, "disagree": 0}, "on_each_pair's_order": {"agree": 12, "disagree": 0, "too_close_to_tell": 3}, "mean_difference": 0.01, "mean_absolute_difference_as_percent_of_the_mean_size": 7.1, "mean_absolute_difference_in_changes_between_members_as_percent_of_their_mean_size": 10.1}}}, {"quantity": "the Ga 2p shift of a metal with a share of the trapped electrons at charge −1 (with two electrons trapped on metals), with the hole, in eV", "methods_and_checks": ["Plane-wave PAW DFT in VASP 6.6.1, with the potentials In_d, Ga_d_GW, Zn, O and H, at 450 eV, in a periodic amorphous cell of about 72 metal atoms, made self-consistent at the one k-point (¼, ¼, ¼). Each run begins with a rough one in PBEsol, which in a charged cell gives a BRMIX warning, as it starts from neutral atoms. Every run is a single point at a structure that r²SCAN relaxed in our DFT code, in a cell that a learned potential had quenched. A defect's structure is a minimum from a search about one site. It needn't be the lowest there, nor its charge the stable one. The cell has one defect for about 100 O, and a uniform background cancels any charge. Its O are matched to the perfect film's by the least movement, which also names any vacant site, and a distance from the defect is from the nearest of that site and its H. r²SCAN and LAK are meta-GGAs, and HSE06 is a screened hybrid. A shift is a core electron's binding energy, as XPS sees it, less its element's mean in the perfect cell. An initial-state shift has no hole, and is that of the depth of r²SCAN's 1s level, for the metals too. A shift with the hole comes from the cost in total energy of taking an electron from one atom's O 1s, In 3d, Ga 2p or Zn 2p shell and out of the cell, while the valence electrons relax, without spin, and the atoms and the other core electrons are held. That cost less the 1s level's depth is set against its mean over eight O, or two atoms of that metal, drawn at random from the perfect cell, and the difference is added to the initial-state shift. A defect's cell is aligned with the perfect one on the levels of the half of the atoms that lie furthest from the defect. The atoms described are any hydroxyl's O, the nearest metal to any H on metal and, where electrons are trapped, the nearby metal or pair of metals whose spheres gain most s electrons in r²SCAN. Beside an H, those must also match the metals that hold the electrons in our DFT code. If that leaves no O or no metal, the most changed one is added, which is that within 4 Å whose 1s level the defect moves most, up or down. In, Ga and Zn count as bonded to O within 2.65, 2.35 and 2.5 Å, and to H within 2.45, 2.2 and 2.25, and H to O within 1.3. An initial-state shift can have the wrong sign beside a defect: in our first 450 or so defects, r²SCAN's hole added 0.4 to 1.0 eV at a hydroxyl, and took 0.3 to 1.0 eV from a metal with trapped electrons, 0.2 ± 0.1 from a hydride's metal and 0.1 ± 0.2 from an O beside a vacancy. Beside a charged defect that was alone, with no free carriers, the shifts would be roughly 0.2 eV higher for each positive charge and lower for each negative one, which can be 100% of them, and that isn't added. The few drawn atoms leave the zero of the shifts with a hole unsure by about 0.04 eV, or 8% of a shift of 0.5 eV. In five defects' cells, a cutoff of 600 eV or four k-points moved r²SCAN's shifts by at most 0.01 eV, or 2% of their mean size. Between gases, such shifts were within about 5% of those of PySCF with all electrons, though each metal had only two or three gases. No larger cell was tried, and no second code has repeated a film. Against hydroxyls' measured O 1s shifts in eight crystalline hydroxides and oxyhydroxides, r²SCAN's were 14% (0.16 eV) off on average, mostly too small, which passes our bar of 25%. LAK's and HSE06's were 12% off. In amorphous InGaZnO₄, ZnGa₂O₄ and ZnAl₂O₄, seven separations of O 1s from a metal's line, less the same in that metal's own oxide, were 92% (0.23 eV) off in r²SCAN, which misses that bar, though the sources themselves scatter by 0.1 to 0.3 eV. The shifts of metal–metal bonds in GaSe and InSe had the right sign and were 33% too small, but are too few for a test. No shift at a vacancy or a hydride was checked."], "members": [{"member": "cell 3, site 116, from a later search, Ga 45 (3 O)", "note": "Its form is shallow in r²SCAN, and may ionise in a larger cell. Its form lies over another that a wider search found at its site. Its form is of a sort that in HSE06 is almost never as stable as charge +1, except in Ga-rich films with no In.", "r²SCAN": -1.2, "LAK": -1.25, "HSE06": -1.29}, {"member": "cell 7, site 147, from a later search, Ga 24 (3 O)", "note": "Its form is of a sort that in HSE06 is almost never as stable as charge +1, except in Ga-rich films with no In.", "r²SCAN": -0.8, "LAK": -0.81, "HSE06": -0.86}, {"member": "cell 8, site 85, Ga 37 (3 O)", "note": "Its form is shallow in r²SCAN, and may ionise in a larger cell. Its form lies over another that a wider search found at its site. Its form is of a sort that in HSE06 is almost never as stable as charge +1, except in Ga-rich films with no In.", "r²SCAN": -0.95, "LAK": -0.96, "HSE06": -1.08}, {"member": "cell 8, site 88, Ga 38 (3 O)", "note": "Its form leaves a lasting rearrangement of the film. Its form is of a sort that in HSE06 is almost never as stable as charge +1, except in Ga-rich films with no In.", "r²SCAN": -0.66, "LAK": -0.69, "HSE06": -0.73}, {"member": "cell 8, site 88, Ga 44 (3 O)", "note": "Its form leaves a lasting rearrangement of the film. Its form is of a sort that in HSE06 is almost never as stable as charge +1, except in Ga-rich films with no In.", "r²SCAN": -0.37, "LAK": -0.38, "HSE06": -0.46}], "agreement": {"margin": 0.05, "all methods": {"on_each_member's_sign": {"agree": 5, "disagree": 0}, "on_each_pair's_order": {"agree": 10, "disagree": 0}}, "LAK against r²SCAN": {"on_each_member's_sign": {"agree": 5, "disagree": 0}, "on_each_pair's_order": {"agree": 10, "disagree": 0}, "mean_difference": -0.022, "mean_absolute_difference_as_percent_of_the_mean_size": 2.8, "mean_absolute_difference_in_changes_between_members_as_percent_of_their_mean_size": 5.1}, "HSE06 against r²SCAN": {"on_each_member's_sign": {"agree": 5, "disagree": 0}, "on_each_pair's_order": {"agree": 10, "disagree": 0}, "mean_difference": -0.088, "mean_absolute_difference_as_percent_of_the_mean_size": 11.1, "mean_absolute_difference_in_changes_between_members_as_percent_of_their_mean_size": 8.2}}}, {"quantity": "the Zn 2p shift of the nearest metal to an H on metal at charge +1, with the hole, in eV", "methods_and_checks": ["Plane-wave PAW DFT in VASP 6.6.1, with the potentials In_d, Ga_d_GW, Zn, O and H, at 450 eV, in a periodic amorphous cell of about 72 metal atoms, made self-consistent at the one k-point (¼, ¼, ¼). Each run begins with a rough one in PBEsol, which in a charged cell gives a BRMIX warning, as it starts from neutral atoms. Every run is a single point at a structure that r²SCAN relaxed in our DFT code, in a cell that a learned potential had quenched. A defect's structure is a minimum from a search about one site. It needn't be the lowest there, nor its charge the stable one. The cell has one defect for about 100 O, and a uniform background cancels any charge. Its O are matched to the perfect film's by the least movement, which also names any vacant site, and a distance from the defect is from the nearest of that site and its H. r²SCAN and LAK are meta-GGAs, and HSE06 is a screened hybrid. A shift is a core electron's binding energy, as XPS sees it, less its element's mean in the perfect cell. An initial-state shift has no hole, and is that of the depth of r²SCAN's 1s level, for the metals too. A shift with the hole comes from the cost in total energy of taking an electron from one atom's O 1s, In 3d, Ga 2p or Zn 2p shell and out of the cell, while the valence electrons relax, without spin, and the atoms and the other core electrons are held. That cost less the 1s level's depth is set against its mean over eight O, or two atoms of that metal, drawn at random from the perfect cell, and the difference is added to the initial-state shift. A defect's cell is aligned with the perfect one on the levels of the half of the atoms that lie furthest from the defect. The atoms described are any hydroxyl's O, the nearest metal to any H on metal and, where electrons are trapped, the nearby metal or pair of metals whose spheres gain most s electrons in r²SCAN. Beside an H, those must also match the metals that hold the electrons in our DFT code. If that leaves no O or no metal, the most changed one is added, which is that within 4 Å whose 1s level the defect moves most, up or down. In, Ga and Zn count as bonded to O within 2.65, 2.35 and 2.5 Å, and to H within 2.45, 2.2 and 2.25, and H to O within 1.3. An initial-state shift can have the wrong sign beside a defect: in our first 450 or so defects, r²SCAN's hole added 0.4 to 1.0 eV at a hydroxyl, and took 0.3 to 1.0 eV from a metal with trapped electrons, 0.2 ± 0.1 from a hydride's metal and 0.1 ± 0.2 from an O beside a vacancy. Beside a charged defect that was alone, with no free carriers, the shifts would be roughly 0.2 eV higher for each positive charge and lower for each negative one, which can be 100% of them, and that isn't added. The few drawn atoms leave the zero of the shifts with a hole unsure by about 0.04 eV, or 8% of a shift of 0.5 eV. In five defects' cells, a cutoff of 600 eV or four k-points moved r²SCAN's shifts by at most 0.01 eV, or 2% of their mean size. Between gases, such shifts were within about 5% of those of PySCF with all electrons, though each metal had only two or three gases. No larger cell was tried, and no second code has repeated a film. Against hydroxyls' measured O 1s shifts in eight crystalline hydroxides and oxyhydroxides, r²SCAN's were 14% (0.16 eV) off on average, mostly too small, which passes our bar of 25%. LAK's and HSE06's were 12% off. In amorphous InGaZnO₄, ZnGa₂O₄ and ZnAl₂O₄, seven separations of O 1s from a metal's line, less the same in that metal's own oxide, were 92% (0.23 eV) off in r²SCAN, which misses that bar, though the sources themselves scatter by 0.1 to 0.3 eV. The shifts of metal–metal bonds in GaSe and InSe had the right sign and were 33% too small, but are too few for a test. No shift at a vacancy or a hydride was checked."], "members": [{"member": "cell 3, site 93, Zn 62 (3 O and 1 H)", "r²SCAN": 0.43, "LAK": 0.44, "HSE06": 0.41}, {"member": "cell 6, site 156, Zn 61 (3 O and 1 H)", "note": "Its form lies over another that a wider search found at its site.", "r²SCAN": 0.52, "LAK": 0.56, "HSE06": 0.5}, {"member": "cell 7, site 136, Zn 57 (3 O and 1 H)", "note": "Its form leaves a lasting rearrangement of the film.", "r²SCAN": 0.73, "LAK": 0.75, "HSE06": 0.76}, {"member": "cell 7, site 147, Zn 68 (3 O and 1 H)", "r²SCAN": 0.82, "LAK": 0.81, "HSE06": 0.83}], "agreement": {"margin": 0.05, "all methods": {"on_each_member's_sign": {"agree": 4, "disagree": 0}, "on_each_pair's_order": {"agree": 6, "disagree": 0}}, "LAK against r²SCAN": {"on_each_member's_sign": {"agree": 4, "disagree": 0}, "on_each_pair's_order": {"agree": 6, "disagree": 0}, "mean_difference": 0.015, "mean_absolute_difference_as_percent_of_the_mean_size": 3.2, "mean_absolute_difference_in_changes_between_members_as_percent_of_their_mean_size": 11.6}, "HSE06 against r²SCAN": {"on_each_member's_sign": {"agree": 4, "disagree": 0}, "on_each_pair's_order": {"agree": 6, "disagree": 0}, "mean_difference": 0.0, "mean_absolute_difference_as_percent_of_the_mean_size": 3.2, "mean_absolute_difference_in_changes_between_members_as_percent_of_their_mean_size": 13.0}}}, {"quantity": "the In 3d shift of the nearest metal to an H on metal at charge −1 (with two electrons trapped on metals), with the hole, in eV", "methods_and_checks": ["Plane-wave PAW DFT in VASP 6.6.1, with the potentials In_d, Ga_d_GW, Zn, O and H, at 450 eV, in a periodic amorphous cell of about 72 metal atoms, made self-consistent at the one k-point (¼, ¼, ¼). Each run begins with a rough one in PBEsol, which in a charged cell gives a BRMIX warning, as it starts from neutral atoms. Every run is a single point at a structure that r²SCAN relaxed in our DFT code, in a cell that a learned potential had quenched. A defect's structure is a minimum from a search about one site. It needn't be the lowest there, nor its charge the stable one. The cell has one defect for about 100 O, and a uniform background cancels any charge. Its O are matched to the perfect film's by the least movement, which also names any vacant site, and a distance from the defect is from the nearest of that site and its H. r²SCAN and LAK are meta-GGAs, and HSE06 is a screened hybrid. A shift is a core electron's binding energy, as XPS sees it, less its element's mean in the perfect cell. An initial-state shift has no hole, and is that of the depth of r²SCAN's 1s level, for the metals too. A shift with the hole comes from the cost in total energy of taking an electron from one atom's O 1s, In 3d, Ga 2p or Zn 2p shell and out of the cell, while the valence electrons relax, without spin, and the atoms and the other core electrons are held. That cost less the 1s level's depth is set against its mean over eight O, or two atoms of that metal, drawn at random from the perfect cell, and the difference is added to the initial-state shift. A defect's cell is aligned with the perfect one on the levels of the half of the atoms that lie furthest from the defect. The atoms described are any hydroxyl's O, the nearest metal to any H on metal and, where electrons are trapped, the nearby metal or pair of metals whose spheres gain most s electrons in r²SCAN. Beside an H, those must also match the metals that hold the electrons in our DFT code. If that leaves no O or no metal, the most changed one is added, which is that within 4 Å whose 1s level the defect moves most, up or down. In, Ga and Zn count as bonded to O within 2.65, 2.35 and 2.5 Å, and to H within 2.45, 2.2 and 2.25, and H to O within 1.3. An initial-state shift can have the wrong sign beside a defect: in our first 450 or so defects, r²SCAN's hole added 0.4 to 1.0 eV at a hydroxyl, and took 0.3 to 1.0 eV from a metal with trapped electrons, 0.2 ± 0.1 from a hydride's metal and 0.1 ± 0.2 from an O beside a vacancy. Beside a charged defect that was alone, with no free carriers, the shifts would be roughly 0.2 eV higher for each positive charge and lower for each negative one, which can be 100% of them, and that isn't added. The few drawn atoms leave the zero of the shifts with a hole unsure by about 0.04 eV, or 8% of a shift of 0.5 eV. In five defects' cells, a cutoff of 600 eV or four k-points moved r²SCAN's shifts by at most 0.01 eV, or 2% of their mean size. Between gases, such shifts were within about 5% of those of PySCF with all electrons, though each metal had only two or three gases. No larger cell was tried, and no second code has repeated a film. Against hydroxyls' measured O 1s shifts in eight crystalline hydroxides and oxyhydroxides, r²SCAN's were 14% (0.16 eV) off on average, mostly too small, which passes our bar of 25%. LAK's and HSE06's were 12% off. In amorphous InGaZnO₄, ZnGa₂O₄ and ZnAl₂O₄, seven separations of O 1s from a metal's line, less the same in that metal's own oxide, were 92% (0.23 eV) off in r²SCAN, which misses that bar, though the sources themselves scatter by 0.1 to 0.3 eV. The shifts of metal–metal bonds in GaSe and InSe had the right sign and were 33% too small, but are too few for a test. No shift at a vacancy or a hydride was checked."], "members": [{"member": "cell 5, site 152, In 1 (3 O and 1 H)", "note": "Its form is of a sort that in HSE06 is almost never as stable as charge +1, except in Ga-rich films with no In.", "r²SCAN": -0.06, "LAK": -0.05, "HSE06": -0.08}, {"member": "cell 6, site 156, In 19 (4 O and 1 H)", "note": "Its form is shallow in r²SCAN, and may ionise in a larger cell. Its form lies over another that a wider search found at its site. Its form is of a sort that in HSE06 is almost never as stable as charge +1, except in Ga-rich films with no In.", "r²SCAN": -0.2, "LAK": -0.22, "HSE06": -0.2}, {"member": "cell 8, site 85, In 15 (5 O and 1 H)", "note": "Its form is shallow in r²SCAN, and may ionise in a larger cell. Its form lies over another that a wider search found at its site. Its form is of a sort that in HSE06 is almost never as stable as charge +1, except in Ga-rich films with no In.", "r²SCAN": 0.1, "LAK": 0.12, "HSE06": 0.1}, {"member": "cell 8, site 85, from a later search, In 16 (4 O and 1 H)", "note": "Its form lies over another that a wider search found at its site. Its form is of a sort that in HSE06 is almost never as stable as charge +1, except in Ga-rich films with no In. Its form relaxes to another structure in HSE06.", "r²SCAN": 0.05, "LAK": 0.07, "HSE06": 0.05}], "agreement": {"margin": 0.05, "all methods": {"on_each_member's_sign": {"agree": 2, "disagree": 0, "too_close_to_tell": 2}, "on_each_pair's_order": {"agree": 5, "disagree": 0, "too_close_to_tell": 1}}, "LAK against r²SCAN": {"on_each_member's_sign": {"agree": 2, "disagree": 0, "too_close_to_tell": 2}, "on_each_pair's_order": {"agree": 5, "disagree": 0, "too_close_to_tell": 1}, "mean_difference": 0.0075, "mean_absolute_difference_as_percent_of_the_mean_size": 17.1, "mean_absolute_difference_in_changes_between_members_as_percent_of_their_mean_size": 12.9}, "HSE06 against r²SCAN": {"on_each_member's_sign": {"agree": 3, "disagree": 0, "too_close_to_tell": 1}, "on_each_pair's_order": {"agree": 5, "disagree": 0, "too_close_to_tell": 1}, "mean_difference": -0.005, "mean_absolute_difference_as_percent_of_the_mean_size": 4.9, "mean_absolute_difference_in_changes_between_members_as_percent_of_their_mean_size": 5.9}}}]}